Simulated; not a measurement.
{"series": "Quadrupole couplings: added H atoms in amorphous In–Ga–Zn oxide (In:Ga:Zn = 1:4:1)", "what_changes": "the site", "about": "These values are gathered from the members' own records, and the series may have further members that aren't given here. A pair of members is compared in the methods that have both. The methods disagree on it if two put it in opposite orders, each by more than any stated margin, and it's otherwise too close to tell if one is within that margin. Signs are counted likewise. A percentage is null where the mean size is within the margin. Agreement between methods doesn't show that they're right.", "quantities": [{"quantity": "the size of ⁷¹Ga's C_Q at the most changed metal within 4 Å at charge +1, in MHz", "methods_and_checks": ["Plane-wave PAW DFT in VASP 6.6.1, with the potentials In_d, Ga_d_GW, Zn, O and H, at 450 eV, in a periodic amorphous cell of about 72 metal atoms, made self-consistent at the one k-point (¼, ¼, ¼). Each run begins with a rough one in PBEsol, which in a charged cell gives a BRMIX warning, as it starts from neutral atoms. Every run is a single point at a structure that r²SCAN relaxed in our DFT code, in a cell that a learned potential had quenched. A defect's structure is a minimum from a search about one site. It needn't be the lowest there, nor its charge the stable one. The cell has one defect for about 100 O, and a uniform background cancels any charge. Its O are matched to the perfect film's by the least movement, which also names any vacant site, and a distance from the defect is from the nearest of that site and its H. r²SCAN and LAK are meta-GGAs, and HSE06 is a screened hybrid. A quadrupole coupling, as NMR sees it, is C_Q = eQV_zz/h, where V_zz is the largest principal value in size of the electric field gradient at the nucleus, with the atoms at rest and no spin. η is that tensor's asymmetry, from 0 to 1, and near 1 the sign of C_Q means little. Q is 2.85783 for ²H, −25.58 for ¹⁷O, 772 for ¹¹⁵In, 107 for ⁷¹Ga and 122 for ⁶⁷Zn, in mb (Pyykkö, Mol. Phys. 116, 1328, 2018), the last good to 8%. The cores are frozen, so their polarisation is left out. The atoms described are any H, any hydroxyl's O, the nearest metal to any H on metal and, where electrons are trapped, the nearby metal or pair of metals whose spheres gain most s electrons in r²SCAN. Beside an H, those must also match the metals that hold the electrons in our DFT code. If that leaves no O or no metal, the most changed one is added, which is that within 4 Å whose 1s level the defect moves most, up or down. In, Ga and Zn count as bonded to O within 2.65, 2.35 and 2.5 Å, and to H within 2.45, 2.2 and 2.25, and H to O within 1.3. Against PySCF's r²SCAN with all electrons in 11 small molecules, the gradients at In, Ga and Zn were on average 10 to 12% too small with the usual potentials, and 2 to 4% with semicore ones, which free the next s and p shells. With either they were about 4% too small at O, and 3% too large at H. In four cells of amorphous InGaZnO₄, semicore potentials raised In's by 10%, Ga's by 9% and Zn's by 4%. No value here is corrected for that. In five defects' cells with the usual potentials, a cutoff of 600 eV or four k-points moved an element's in r²SCAN by under 1% on average. No larger cell was tried, and no second code has repeated a film. Against seven measured couplings of Zn, Ga and O in crystalline oxides and hydroxides, r²SCAN's median miss was 20%, which misses our bar of 15%, LAK's 20% and HSE06's 18%. r²SCAN's were 20 to 26% too small at three Ga, 43% at the one Zn, and up to 17% too large at three O. With semicore potentials, which we tried afterwards, its median miss was 18%. We found none at In or H, or in a film."], "members": [{"member": "cell 1, site 108, Ga 49 (4 O)", "r²SCAN": 17.2, "LAK": 17.3, "HSE06": 17.8}, {"member": "cell 1, site 158, Ga 16 (5 O)", "r²SCAN": 16.4, "LAK": 16.5, "HSE06": 16.9}, {"member": "cell 1, site 78, Ga 46 (4 O)", "r²SCAN": 17.7, "LAK": 18.0, "HSE06": 18.6}, {"member": "cell 1, site 95, Ga 18 (4 O)", "note": "Its form leaves a lasting rearrangement of the film.", "r²SCAN": 21.8, "LAK": 21.7, "HSE06": 22.6}, {"r²SCAN": 26.6, "LAK": 26.6, "HSE06": 27.4}, {"member": "cell 2, site 164, Ga 26 (5 O)", "r²SCAN": 22.7, "LAK": 22.8, "HSE06": 23.6}, {"member": "cell 2, site 75, Ga 58 (4 O)", "r²SCAN": 10.4, "LAK": 10.6}, {"member": "cell 3, site 107, Ga 56 (5 O)", "r²SCAN": 18.0, "LAK": 18.2, "HSE06": 18.9}, {"member": "cell 3, site 129, Ga 41 (4 O)", "note": "Its form lies over another that a wider search found at its site.", "r²SCAN": 25.9, "LAK": 26.1, "HSE06": 26.9}, {"member": "cell 3, site 134, Ga 25 (4 O)", "r²SCAN": 13.4, "LAK": 13.2, "HSE06": 13.7}, {"member": "cell 4, site 108, Ga 12 (4 O)", "r²SCAN": 18.8, "LAK": 19.0, "HSE06": 19.4}, {"member": "cell 4, site 149, Ga 48 (4 O)", "r²SCAN": 25.4, "LAK": 25.5, "HSE06": 26.3}, {"member": "cell 4, site 159, Ga 37 (5 O)", "note": "Its form lies over another that a wider search found at its site.", "r²SCAN": 16.8, "LAK": 16.9, "HSE06": 17.3}, {"member": "cell 5, site 133, Ga 35 (5 O)", "r²SCAN": 14.3, "LAK": 14.4, "HSE06": 14.9}, {"member": "cell 5, site 144, Ga 17 (4 O)", "r²SCAN": 19.6, "LAK": 19.7, "HSE06": 20.4}, {"member": "cell 5, site 85, Ga 18 (5 O)", "r²SCAN": 12.2, "LAK": 12.6, "HSE06": 12.4}, {"member": "cell 6, site 136, Ga 32 (4 O)", "note": "Its form leaves a lasting rearrangement of the film.", "r²SCAN": 17.7, "LAK": 17.8, "HSE06": 18.4}, {"member": "cell 6, site 145, Ga 57 (4 O)", "r²SCAN": 14.9, "LAK": 14.9, "HSE06": 15.4}, {"r²SCAN": 22.2, "LAK": 22.1, "HSE06": 23.0}, {"member": "cell 7, site 161, Ga 57 (5 O)", "r²SCAN": 38.1, "LAK": 38.5, "HSE06": 39.6}, {"r²SCAN": 21.5, "LAK": 21.4, "HSE06": 22.5}, {"member": "cell 8, site 73, Ga 50 (4 O)", "note": "Its form leaves a lasting rearrangement of the film.", "r²SCAN": 10.6, "LAK": 10.4, "HSE06": 10.8}, {"member": "cell 8, site 82, Ga 59 (4 O)", "r²SCAN": 19.3, "LAK": 19.4, "HSE06": 20.0}, {"member": "cell 8, site 91, Ga 56 (5 O)", "r²SCAN": 21.7, "LAK": 21.9, "HSE06": 22.3}]}, {"quantity": "the size of ²H's C_Q at an H on metal at charge −1, in MHz", "methods_and_checks": ["Plane-wave PAW DFT in VASP 6.6.1, with the potentials In_d, Ga_d_GW, Zn, O and H, at 450 eV, in a periodic amorphous cell of about 72 metal atoms, made self-consistent at the one k-point (¼, ¼, ¼). Each run begins with a rough one in PBEsol, which in a charged cell gives a BRMIX warning, as it starts from neutral atoms. Every run is a single point at a structure that r²SCAN relaxed in our DFT code, in a cell that a learned potential had quenched. A defect's structure is a minimum from a search about one site. It needn't be the lowest there, nor its charge the stable one. The cell has one defect for about 100 O, and a uniform background cancels any charge. Its O are matched to the perfect film's by the least movement, which also names any vacant site, and a distance from the defect is from the nearest of that site and its H. r²SCAN and LAK are meta-GGAs, and HSE06 is a screened hybrid. A quadrupole coupling, as NMR sees it, is C_Q = eQV_zz/h, where V_zz is the largest principal value in size of the electric field gradient at the nucleus, with the atoms at rest and no spin. η is that tensor's asymmetry, from 0 to 1, and near 1 the sign of C_Q means little. Q is 2.85783 for ²H, −25.58 for ¹⁷O, 772 for ¹¹⁵In, 107 for ⁷¹Ga and 122 for ⁶⁷Zn, in mb (Pyykkö, Mol. Phys. 116, 1328, 2018), the last good to 8%. The cores are frozen, so their polarisation is left out. The atoms described are any H, any hydroxyl's O, the nearest metal to any H on metal and, where electrons are trapped, the nearby metal or pair of metals whose spheres gain most s electrons in r²SCAN. Beside an H, those must also match the metals that hold the electrons in our DFT code. If that leaves no O or no metal, the most changed one is added, which is that within 4 Å whose 1s level the defect moves most, up or down. In, Ga and Zn count as bonded to O within 2.65, 2.35 and 2.5 Å, and to H within 2.45, 2.2 and 2.25, and H to O within 1.3. Against PySCF's r²SCAN with all electrons in 11 small molecules, the gradients at In, Ga and Zn were on average 10 to 12% too small with the usual potentials, and 2 to 4% with semicore ones, which free the next s and p shells. With either they were about 4% too small at O, and 3% too large at H. In four cells of amorphous InGaZnO₄, semicore potentials raised In's by 10%, Ga's by 9% and Zn's by 4%. No value here is corrected for that. In five defects' cells with the usual potentials, a cutoff of 600 eV or four k-points moved an element's in r²SCAN by under 1% on average. No larger cell was tried, and no second code has repeated a film. Against seven measured couplings of Zn, Ga and O in crystalline oxides and hydroxides, r²SCAN's median miss was 20%, which misses our bar of 15%, LAK's 20% and HSE06's 18%. r²SCAN's were 20 to 26% too small at three Ga, 43% at the one Zn, and up to 17% too large at three O. With semicore potentials, which we tried afterwards, its median miss was 18%. We found none at In or H, or in a film."], "members": [{"note": "Its form is of a sort that usually isn't the lowest at this charge.", "r²SCAN": 0.069, "LAK": 0.071, "HSE06": 0.07}, {"note": "Its form leaves a lasting rearrangement of the film. Its form is of a sort that usually isn't the lowest at this charge.", "r²SCAN": 0.07, "LAK": 0.073, "HSE06": 0.071}, {"note": "Its form is of a sort that usually isn't the lowest at this charge.", "r²SCAN": 0.074, "LAK": 0.077, "HSE06": 0.074}, {"note": "Its form is of a sort that usually isn't the lowest at this charge.", "r²SCAN": 0.103, "LAK": 0.107, "HSE06": 0.105}, {"note": "Its form leaves a lasting rearrangement of the film. Its form is of a sort that usually isn't the lowest at this charge.", "r²SCAN": 0.077, "LAK": 0.08, "HSE06": 0.078}, {"note": "Its form is of a sort that usually isn't the lowest at this charge.", "r²SCAN": 0.08, "LAK": 0.083, "HSE06": 0.081}, {"note": "Its form is of a sort that usually isn't the lowest at this charge.", "r²SCAN": 0.098, "LAK": 0.102, "HSE06": 0.1}, {"note": "Its form is of a sort that usually isn't the lowest at this charge.", "r²SCAN": 0.048, "LAK": 0.05, "HSE06": 0.049}, {"note": "Its form is of a sort that usually isn't the lowest at this charge.", "r²SCAN": 0.085, "LAK": 0.087, "HSE06": 0.088}, {"note": "Its form leaves a lasting rearrangement of the film. Its form is of a sort that usually isn't the lowest at this charge.", "r²SCAN": 0.072, "LAK": 0.075, "HSE06": 0.073}, {"note": "Its form is of a sort that usually isn't the lowest at this charge.", "r²SCAN": 0.037, "LAK": 0.038, "HSE06": 0.038}, {"note": "Its form is of a sort that usually isn't the lowest at this charge.", "r²SCAN": 0.074, "LAK": 0.077, "HSE06": 0.074}, {"note": "Its form is of a sort that usually isn't the lowest at this charge.", "r²SCAN": 0.069, "LAK": 0.071, "HSE06": 0.069}, {"note": "Its form is of a sort that usually isn't the lowest at this charge.", "r²SCAN": 0.041, "LAK": 0.043, "HSE06": 0.043}, {"note": "Its form is of a sort that usually isn't the lowest at this charge.", "r²SCAN": 0.088, "LAK": 0.091, "HSE06": 0.09}, {"note": "Its form is of a sort that usually isn't the lowest at this charge.", "LAK": 0.061}, {"note": "Its form is of a sort that usually isn't the lowest at this charge.", "r²SCAN": 0.047, "LAK": 0.049, "HSE06": 0.048}, {"note": "Its form is of a sort that usually isn't the lowest at this charge.", "r²SCAN": 0.093, "LAK": 0.096, "HSE06": 0.097}, {"note": "Its form is of a sort that usually isn't the lowest at this charge.", "r²SCAN": 0.043, "LAK": 0.044, "HSE06": 0.045}, {"note": "Its form is of a sort that usually isn't the lowest at this charge.", "r²SCAN": 0.033, "LAK": 0.035, "HSE06": 0.035}, {"note": "Its form leaves a lasting rearrangement of the film. Its form is of a sort that usually isn't the lowest at this charge.", "r²SCAN": 0.041, "LAK": 0.043, "HSE06": 0.042}, {"note": "Its form leaves a lasting rearrangement of the film. Its form is of a sort that usually isn't the lowest at this charge.", "r²SCAN": 0.065, "LAK": 0.067, "HSE06": 0.067}, {"note": "Its form is of a sort that usually isn't the lowest at this charge.", "r²SCAN": 0.077, "LAK": 0.08, "HSE06": 0.079}, {"note": "Its form is of a sort that usually isn't the lowest at this charge."}, {"note": "Its form leaves a lasting rearrangement of the film. Its form is of a sort that usually isn't the lowest at this charge.", "r²SCAN": 0.047, "LAK": 0.048, "HSE06": 0.049}, {"note": "Its form leaves a lasting rearrangement of the film. Its form is of a sort that usually isn't the lowest at this charge.", "r²SCAN": 0.06, "LAK": 0.062, "HSE06": 0.062}, {"note": "Its form leaves a lasting rearrangement of the film. Its form is of a sort that usually isn't the lowest at this charge.", "r²SCAN": 0.093, "LAK": 0.096, "HSE06": 0.096}, {"note": "Its form leaves a lasting rearrangement of the film. Its form is of a sort that usually isn't the lowest at this charge.", "r²SCAN": 0.116, "LAK": 0.119, "HSE06": 0.119}, {"note": "Its form leaves a lasting rearrangement of the film. Its form lies over another that a wider search found at its site. Its form is of a sort that usually isn't the lowest at this charge."}, {"note": "Its form leaves a lasting rearrangement of the film. Its form is of a sort that usually isn't the lowest at this charge.", "r²SCAN": 0.079, "LAK": 0.082, "HSE06": 0.079}, {"note": "Its form is of a sort that usually isn't the lowest at this charge.", "r²SCAN": 0.07, "LAK": 0.073, "HSE06": 0.073}, {"note": "Its form is of a sort that usually isn't the lowest at this charge.", "r²SCAN": 0.03, "LAK": 0.032, "HSE06": 0.032}]}, {"quantity": "the size of ²H's C_Q at a hydroxyl's H at charge +1, in MHz", "methods_and_checks": ["Plane-wave PAW DFT in VASP 6.6.1, with the potentials In_d, Ga_d_GW, Zn, O and H, at 450 eV, in a periodic amorphous cell of about 72 metal atoms, made self-consistent at the one k-point (¼, ¼, ¼). Each run begins with a rough one in PBEsol, which in a charged cell gives a BRMIX warning, as it starts from neutral atoms. Every run is a single point at a structure that r²SCAN relaxed in our DFT code, in a cell that a learned potential had quenched. A defect's structure is a minimum from a search about one site. It needn't be the lowest there, nor its charge the stable one. The cell has one defect for about 100 O, and a uniform background cancels any charge. Its O are matched to the perfect film's by the least movement, which also names any vacant site, and a distance from the defect is from the nearest of that site and its H. r²SCAN and LAK are meta-GGAs, and HSE06 is a screened hybrid. A quadrupole coupling, as NMR sees it, is C_Q = eQV_zz/h, where V_zz is the largest principal value in size of the electric field gradient at the nucleus, with the atoms at rest and no spin. η is that tensor's asymmetry, from 0 to 1, and near 1 the sign of C_Q means little. Q is 2.85783 for ²H, −25.58 for ¹⁷O, 772 for ¹¹⁵In, 107 for ⁷¹Ga and 122 for ⁶⁷Zn, in mb (Pyykkö, Mol. Phys. 116, 1328, 2018), the last good to 8%. The cores are frozen, so their polarisation is left out. The atoms described are any H, any hydroxyl's O, the nearest metal to any H on metal and, where electrons are trapped, the nearby metal or pair of metals whose spheres gain most s electrons in r²SCAN. Beside an H, those must also match the metals that hold the electrons in our DFT code. If that leaves no O or no metal, the most changed one is added, which is that within 4 Å whose 1s level the defect moves most, up or down. In, Ga and Zn count as bonded to O within 2.65, 2.35 and 2.5 Å, and to H within 2.45, 2.2 and 2.25, and H to O within 1.3. Against PySCF's r²SCAN with all electrons in 11 small molecules, the gradients at In, Ga and Zn were on average 10 to 12% too small with the usual potentials, and 2 to 4% with semicore ones, which free the next s and p shells. With either they were about 4% too small at O, and 3% too large at H. In four cells of amorphous InGaZnO₄, semicore potentials raised In's by 10%, Ga's by 9% and Zn's by 4%. No value here is corrected for that. In five defects' cells with the usual potentials, a cutoff of 600 eV or four k-points moved an element's in r²SCAN by under 1% on average. No larger cell was tried, and no second code has repeated a film. Against seven measured couplings of Zn, Ga and O in crystalline oxides and hydroxides, r²SCAN's median miss was 20%, which misses our bar of 15%, LAK's 20% and HSE06's 18%. r²SCAN's were 20 to 26% too small at three Ga, 43% at the one Zn, and up to 17% too large at three O. With semicore potentials, which we tried afterwards, its median miss was 18%. We found none at In or H, or in a film."], "members": [{"r²SCAN": 0.286, "LAK": 0.287, "HSE06": 0.288}, {"r²SCAN": 0.264, "LAK": 0.264, "HSE06": 0.265}, {"r²SCAN": 0.289, "LAK": 0.289, "HSE06": 0.29}, {"note": "Its form leaves a lasting rearrangement of the film.", "r²SCAN": 0.216, "LAK": 0.214, "HSE06": 0.217}, {"r²SCAN": 0.286, "LAK": 0.286, "HSE06": 0.287}, {"r²SCAN": 0.15, "LAK": 0.146, "HSE06": 0.15}, {"r²SCAN": 0.219, "LAK": 0.216, "HSE06": 0.22}, {"r²SCAN": 0.289, "LAK": 0.289, "HSE06": 0.291}, {"r²SCAN": 0.143, "LAK": 0.138, "HSE06": 0.142}, {"note": "Its form lies over another that a wider search found at its site.", "r²SCAN": 0.238, "LAK": 0.236, "HSE06": 0.239}, {"r²SCAN": 0.304, "LAK": 0.305, "HSE06": 0.306}, {"r²SCAN": 0.227, "LAK": 0.225, "HSE06": 0.227}, {"r²SCAN": 0.239, "LAK": 0.238, "HSE06": 0.24}, {"r²SCAN": 0.28, "LAK": 0.28, "HSE06": 0.282}, {"note": "Its form lies over another that a wider search found at its site.", "r²SCAN": 0.303, "LAK": 0.304, "HSE06": 0.306}, {"r²SCAN": 0.199, "LAK": 0.197, "HSE06": 0.199}, {"r²SCAN": 0.168, "LAK": 0.165, "HSE06": 0.168}, {"r²SCAN": 0.215, "LAK": 0.213, "HSE06": 0.216}, {"r²SCAN": 0.3, "LAK": 0.3, "HSE06": 0.301}, {"r²SCAN": 0.206, "LAK": 0.204, "HSE06": 0.206}, {"r²SCAN": 0.27, "LAK": 0.27, "HSE06": 0.272}, {"note": "Its form leaves a lasting rearrangement of the film.", "HSE06": 0.274}, {"r²SCAN": 0.287, "LAK": 0.287, "HSE06": 0.289}, {"r²SCAN": 0.303, "LAK": 0.305, "HSE06": 0.305}, {"r²SCAN": 0.178, "LAK": 0.175, "HSE06": 0.178}, {"note": "Its form leaves a lasting rearrangement of the film.", "r²SCAN": 0.283, "LAK": 0.284, "HSE06": 0.285}, {"note": "Its form leaves a lasting rearrangement of the film.", "LAK": 0.2, "HSE06": 0.203}, {"r²SCAN": 0.271, "LAK": 0.271}, {"note": "Its form leaves a lasting rearrangement of the film.", "r²SCAN": 0.246, "LAK": 0.245, "HSE06": 0.247}, {"r²SCAN": 0.185, "LAK": 0.183, "HSE06": 0.186}, {"r²SCAN": 0.237, "LAK": 0.236, "HSE06": 0.238}]}, {"quantity": "the size of ²H's C_Q at a hydroxyl's H at charge −1 (with two electrons trapped on metals), in MHz", "methods_and_checks": ["Plane-wave PAW DFT in VASP 6.6.1, with the potentials In_d, Ga_d_GW, Zn, O and H, at 450 eV, in a periodic amorphous cell of about 72 metal atoms, made self-consistent at the one k-point (¼, ¼, ¼). Each run begins with a rough one in PBEsol, which in a charged cell gives a BRMIX warning, as it starts from neutral atoms. Every run is a single point at a structure that r²SCAN relaxed in our DFT code, in a cell that a learned potential had quenched. A defect's structure is a minimum from a search about one site. It needn't be the lowest there, nor its charge the stable one. The cell has one defect for about 100 O, and a uniform background cancels any charge. Its O are matched to the perfect film's by the least movement, which also names any vacant site, and a distance from the defect is from the nearest of that site and its H. r²SCAN and LAK are meta-GGAs, and HSE06 is a screened hybrid. A quadrupole coupling, as NMR sees it, is C_Q = eQV_zz/h, where V_zz is the largest principal value in size of the electric field gradient at the nucleus, with the atoms at rest and no spin. η is that tensor's asymmetry, from 0 to 1, and near 1 the sign of C_Q means little. Q is 2.85783 for ²H, −25.58 for ¹⁷O, 772 for ¹¹⁵In, 107 for ⁷¹Ga and 122 for ⁶⁷Zn, in mb (Pyykkö, Mol. Phys. 116, 1328, 2018), the last good to 8%. The cores are frozen, so their polarisation is left out. The atoms described are any H, any hydroxyl's O, the nearest metal to any H on metal and, where electrons are trapped, the nearby metal or pair of metals whose spheres gain most s electrons in r²SCAN. Beside an H, those must also match the metals that hold the electrons in our DFT code. If that leaves no O or no metal, the most changed one is added, which is that within 4 Å whose 1s level the defect moves most, up or down. In, Ga and Zn count as bonded to O within 2.65, 2.35 and 2.5 Å, and to H within 2.45, 2.2 and 2.25, and H to O within 1.3. Against PySCF's r²SCAN with all electrons in 11 small molecules, the gradients at In, Ga and Zn were on average 10 to 12% too small with the usual potentials, and 2 to 4% with semicore ones, which free the next s and p shells. With either they were about 4% too small at O, and 3% too large at H. In four cells of amorphous InGaZnO₄, semicore potentials raised In's by 10%, Ga's by 9% and Zn's by 4%. No value here is corrected for that. In five defects' cells with the usual potentials, a cutoff of 600 eV or four k-points moved an element's in r²SCAN by under 1% on average. No larger cell was tried, and no second code has repeated a film. Against seven measured couplings of Zn, Ga and O in crystalline oxides and hydroxides, r²SCAN's median miss was 20%, which misses our bar of 15%, LAK's 20% and HSE06's 18%. r²SCAN's were 20 to 26% too small at three Ga, 43% at the one Zn, and up to 17% too large at three O. With semicore potentials, which we tried afterwards, its median miss was 18%. We found none at In or H, or in a film."], "members": [{"note": "Its form leaves a lasting rearrangement of the film. Its form is of a sort that in HSE06 is almost never as stable as charge +1, except in Ga-rich films with no In.", "r²SCAN": 0.207, "LAK": 0.204, "HSE06": 0.208}, {"note": "Its form is of a sort that in HSE06 is almost never as stable as charge +1, except in Ga-rich films with no In.", "r²SCAN": 0.291, "LAK": 0.292}, {"note": "Its form is of a sort that in HSE06 is almost never as stable as charge +1, except in Ga-rich films with no In.", "r²SCAN": 0.2, "HSE06": 0.2}, {"note": "Its form is shallow in r²SCAN, and may ionise in a larger cell. Its form is of a sort that in HSE06 is almost never as stable as charge +1, except in Ga-rich films with no In.", "r²SCAN": 0.232, "LAK": 0.231, "HSE06": 0.234}, {"note": "Its form leaves a lasting rearrangement of the film. Its form is of a sort that in HSE06 is almost never as stable as charge +1, except in Ga-rich films with no In."}, {"note": "Its form leaves a lasting rearrangement of the film. Its form is of a sort that in HSE06 is almost never as stable as charge +1, except in Ga-rich films with no In.", "r²SCAN": 0.208, "LAK": 0.206, "HSE06": 0.209}, {"note": "Its form is shallow in r²SCAN, and may ionise in a larger cell. Its form lies over another that a wider search found at its site. Its form is of a sort that in HSE06 is almost never as stable as charge +1, except in Ga-rich films with no In.", "r²SCAN": 0.213, "LAK": 0.211, "HSE06": 0.214}, {"note": "Its form leaves a lasting rearrangement of the film. Its form is of a sort that in HSE06 is almost never as stable as charge +1, except in Ga-rich films with no In.", "r²SCAN": 0.205, "LAK": 0.203, "HSE06": 0.206}, {"note": "Its form is of a sort that in HSE06 is almost never as stable as charge +1, except in Ga-rich films with no In.", "r²SCAN": 0.314, "LAK": 0.314, "HSE06": 0.317}, {"note": "Its form leaves a lasting rearrangement of the film. Its form is of a sort that in HSE06 is almost never as stable as charge +1, except in Ga-rich films with no In.", "r²SCAN": 0.186, "LAK": 0.184, "HSE06": 0.187}, {"note": "Its form is shallow in r²SCAN, and may ionise in a larger cell. Its form is of a sort that in HSE06 is almost never as stable as charge +1, except in Ga-rich films with no In.", "r²SCAN": 0.117, "LAK": 0.111, "HSE06": 0.116}, {"note": "Its form lies over another that a wider search found at its site. Its form is of a sort that in HSE06 is almost never as stable as charge +1, except in Ga-rich films with no In.", "r²SCAN": 0.197, "LAK": 0.195, "HSE06": 0.197}, {"note": "Its form leaves a lasting rearrangement of the film. Its form is of a sort that in HSE06 is almost never as stable as charge +1, except in Ga-rich films with no In.", "r²SCAN": 0.217, "LAK": 0.214}, {"note": "Its form is of a sort that in HSE06 is almost never as stable as charge +1, except in Ga-rich films with no In.", "r²SCAN": 0.302, "LAK": 0.303, "HSE06": 0.303}, {"note": "Its form is shallow in r²SCAN, and may ionise in a larger cell. Its form is of a sort that in HSE06 is almost never as stable as charge +1, except in Ga-rich films with no In.", "r²SCAN": 0.207, "LAK": 0.204, "HSE06": 0.208}, {"note": "Its form is shallow in r²SCAN, and may ionise in a larger cell. Its form leaves a lasting rearrangement of the film. Its form is of a sort that in HSE06 is almost never as stable as charge +1, except in Ga-rich films with no In.", "r²SCAN": 0.289, "LAK": 0.29, "HSE06": 0.29}, {"note": "Its form leaves a lasting rearrangement of the film. Its form is of a sort that in HSE06 is almost never as stable as charge +1, except in Ga-rich films with no In.", "LAK": 0.22}, {"note": "Its form leaves a lasting rearrangement of the film. Its form is of a sort that in HSE06 is almost never as stable as charge +1, except in Ga-rich films with no In.", "r²SCAN": 0.287, "LAK": 0.286, "HSE06": 0.289}, {"note": "Its form leaves a lasting rearrangement of the film. Its form is of a sort that in HSE06 is almost never as stable as charge +1, except in Ga-rich films with no In.", "r²SCAN": 0.237, "LAK": 0.236, "HSE06": 0.239}, {"note": "Its form is of a sort that in HSE06 is almost never as stable as charge +1, except in Ga-rich films with no In.", "LAK": 0.295}, {"note": "Its form leaves a lasting rearrangement of the film. Its form is of a sort that in HSE06 is almost never as stable as charge +1, except in Ga-rich films with no In. Its form relaxes to another structure in HSE06.", "r²SCAN": 0.28, "LAK": 0.28, "HSE06": 0.282}, {"note": "Its form leaves a lasting rearrangement of the film. Its form lies over another that a wider search found at its site. Its form is of a sort that in HSE06 is almost never as stable as charge +1, except in Ga-rich films with no In.", "LAK": 0.297}, {"note": "Its form leaves a lasting rearrangement of the film. Its form is of a sort that in HSE06 is almost never as stable as charge +1, except in Ga-rich films with no In.", "r²SCAN": 0.196, "LAK": 0.194, "HSE06": 0.197}, {"note": "Its form leaves a lasting rearrangement of the film. Its form lies over another that a wider search found at its site. Its form is of a sort that in HSE06 is almost never as stable as charge +1, except in Ga-rich films with no In.", "r²SCAN": 0.302, "LAK": 0.303, "HSE06": 0.305}, {"note": "Its form leaves a lasting rearrangement of the film. Its form is of a sort that in HSE06 is almost never as stable as charge +1, except in Ga-rich films with no In.", "r²SCAN": 0.286, "LAK": 0.287, "HSE06": 0.288}, {"note": "Its form leaves a lasting rearrangement of the film. Its form is of a sort that in HSE06 is almost never as stable as charge +1, except in Ga-rich films with no In."}, {"note": "Its form is shallow in r²SCAN, and may ionise in a larger cell. Its form is of a sort that in HSE06 is almost never as stable as charge +1, except in Ga-rich films with no In.", "r²SCAN": 0.25, "LAK": 0.249, "HSE06": 0.251}, {"note": "Its form is of a sort that in HSE06 is almost never as stable as charge +1, except in Ga-rich films with no In."}, {"note": "Its form leaves a lasting rearrangement of the film. Its form lies over another that a wider search found at its site. Its form is of a sort that in HSE06 is almost never as stable as charge +1, except in Ga-rich films with no In.", "r²SCAN": 0.168, "LAK": 0.164, "HSE06": 0.168}, {"note": "Its form leaves a lasting rearrangement of the film. Its form is of a sort that in HSE06 is almost never as stable as charge +1, except in Ga-rich films with no In.", "r²SCAN": 0.089, "LAK": 0.083, "HSE06": 0.087}, {"note": "Its form is of a sort that in HSE06 is almost never as stable as charge +1, except in Ga-rich films with no In."}, {"note": "Its form is of a sort that in HSE06 is almost never as stable as charge +1, except in Ga-rich films with no In."}, {"note": "Its form is of a sort that in HSE06 is almost never as stable as charge +1, except in Ga-rich films with no In.", "r²SCAN": 0.237, "LAK": 0.236, "HSE06": 0.238}, {"note": "Its form is of a sort that in HSE06 is almost never as stable as charge +1, except in Ga-rich films with no In.", "r²SCAN": 0.268, "LAK": 0.268, "HSE06": 0.27}]}, {"quantity": "the size of ¹¹⁵In's C_Q at a metal with a share of the trapped electrons at charge −1 (with two electrons trapped on metals), in MHz", "methods_and_checks": ["Plane-wave PAW DFT in VASP 6.6.1, with the potentials In_d, Ga_d_GW, Zn, O and H, at 450 eV, in a periodic amorphous cell of about 72 metal atoms, made self-consistent at the one k-point (¼, ¼, ¼). Each run begins with a rough one in PBEsol, which in a charged cell gives a BRMIX warning, as it starts from neutral atoms. Every run is a single point at a structure that r²SCAN relaxed in our DFT code, in a cell that a learned potential had quenched. A defect's structure is a minimum from a search about one site. It needn't be the lowest there, nor its charge the stable one. The cell has one defect for about 100 O, and a uniform background cancels any charge. Its O are matched to the perfect film's by the least movement, which also names any vacant site, and a distance from the defect is from the nearest of that site and its H. r²SCAN and LAK are meta-GGAs, and HSE06 is a screened hybrid. A quadrupole coupling, as NMR sees it, is C_Q = eQV_zz/h, where V_zz is the largest principal value in size of the electric field gradient at the nucleus, with the atoms at rest and no spin. η is that tensor's asymmetry, from 0 to 1, and near 1 the sign of C_Q means little. Q is 2.85783 for ²H, −25.58 for ¹⁷O, 772 for ¹¹⁵In, 107 for ⁷¹Ga and 122 for ⁶⁷Zn, in mb (Pyykkö, Mol. Phys. 116, 1328, 2018), the last good to 8%. The cores are frozen, so their polarisation is left out. The atoms described are any H, any hydroxyl's O, the nearest metal to any H on metal and, where electrons are trapped, the nearby metal or pair of metals whose spheres gain most s electrons in r²SCAN. Beside an H, those must also match the metals that hold the electrons in our DFT code. If that leaves no O or no metal, the most changed one is added, which is that within 4 Å whose 1s level the defect moves most, up or down. In, Ga and Zn count as bonded to O within 2.65, 2.35 and 2.5 Å, and to H within 2.45, 2.2 and 2.25, and H to O within 1.3. Against PySCF's r²SCAN with all electrons in 11 small molecules, the gradients at In, Ga and Zn were on average 10 to 12% too small with the usual potentials, and 2 to 4% with semicore ones, which free the next s and p shells. With either they were about 4% too small at O, and 3% too large at H. In four cells of amorphous InGaZnO₄, semicore potentials raised In's by 10%, Ga's by 9% and Zn's by 4%. No value here is corrected for that. In five defects' cells with the usual potentials, a cutoff of 600 eV or four k-points moved an element's in r²SCAN by under 1% on average. No larger cell was tried, and no second code has repeated a film. Against seven measured couplings of Zn, Ga and O in crystalline oxides and hydroxides, r²SCAN's median miss was 20%, which misses our bar of 15%, LAK's 20% and HSE06's 18%. r²SCAN's were 20 to 26% too small at three Ga, 43% at the one Zn, and up to 17% too large at three O. With semicore potentials, which we tried afterwards, its median miss was 18%. We found none at In or H, or in a film."], "members": [{"member": "cell 1, site 108, In 0 (5 O)", "note": "Its form leaves a lasting rearrangement of the film. Its form is of a sort that in HSE06 is almost never as stable as charge +1, except in Ga-rich films with no In.", "r²SCAN": 171.0, "LAK": 175.0, "HSE06": 182.0}, {"member": "cell 1, site 108, In 11 (3 O)", "note": "Its form leaves a lasting rearrangement of the film. Its form is of a sort that in HSE06 is almost never as stable as charge +1, except in Ga-rich films with no In.", "r²SCAN": 353.0, "LAK": 363.0, "HSE06": 371.0}, {"member": "cell 1, site 158, In 0 (4 O)", "note": "Its form is of a sort that in HSE06 is almost never as stable as charge +1, except in Ga-rich films with no In.", "r²SCAN": 432.0, "LAK": 444.0, "HSE06": 459.0}, {"member": "cell 1, site 78, In 11 (5 O)", "note": "Its form is of a sort that in HSE06 is almost never as stable as charge +1, except in Ga-rich films with no In."}, {"member": "cell 1, site 78, In 6 (4 O)", "note": "Its form is of a sort that in HSE06 is almost never as stable as charge +1, except in Ga-rich films with no In."}, {"member": "cell 1, site 95, In 9 (4 O)", "note": "Its form is shallow in r²SCAN, and may ionise in a larger cell. Its form is of a sort that in HSE06 is almost never as stable as charge +1, except in Ga-rich films with no In.", "r²SCAN": 359.0, "LAK": 370.0, "HSE06": 382.0}, {"note": "Its form leaves a lasting rearrangement of the film. Its form is of a sort that in HSE06 is almost never as stable as charge +1, except in Ga-rich films with no In."}, {"note": "Its form leaves a lasting rearrangement of the film. Its form is of a sort that in HSE06 is almost never as stable as charge +1, except in Ga-rich films with no In.", "r²SCAN": 251.0, "LAK": 266.0, "HSE06": 271.0}, {"member": "cell 2, site 75, In 9 (3 O)", "note": "Its form leaves a lasting rearrangement of the film. Its form is of a sort that in HSE06 is almost never as stable as charge +1, except in Ga-rich films with no In.", "r²SCAN": 496.0, "LAK": 505.0, "HSE06": 517.0}, {"member": "cell 3, site 107, In 7 (5 O)", "note": "Its form is of a sort that in HSE06 is almost never as stable as charge +1, except in Ga-rich films with no In.", "r²SCAN": 238.0, "LAK": 251.0, "HSE06": 255.0}, {"member": "cell 3, site 129, In 10 (4 O)", "note": "Its form leaves a lasting rearrangement of the film. Its form is of a sort that in HSE06 is almost never as stable as charge +1, except in Ga-rich films with no In.", "r²SCAN": 219.0, "LAK": 225.0}, {"member": "cell 3, site 134, In 5 (4 O)", "note": "Its form is shallow in r²SCAN, and may ionise in a larger cell. Its form is of a sort that in HSE06 is almost never as stable as charge +1, except in Ga-rich films with no In.", "r²SCAN": 309.0, "LAK": 319.0, "HSE06": 328.0}, {"member": "cell 3, site 72, In 3 (4 O)", "note": "Its form lies over another that a wider search found at its site. Its form is of a sort that in HSE06 is almost never as stable as charge +1, except in Ga-rich films with no In.", "r²SCAN": 354.0, "LAK": 366.0, "HSE06": 374.0}, {"member": "cell 4, site 108, In 4 (3 O)", "note": "Its form leaves a lasting rearrangement of the film. Its form is of a sort that in HSE06 is almost never as stable as charge +1, except in Ga-rich films with no In.", "r²SCAN": 398.0, "HSE06": 416.0}, {"note": "Its form is of a sort that in HSE06 is almost never as stable as charge +1, except in Ga-rich films with no In.", "r²SCAN": 328.0, "LAK": 339.0, "HSE06": 346.0}, {"note": "Its form is of a sort that in HSE06 is almost never as stable as charge +1, except in Ga-rich films with no In.", "r²SCAN": 202.0, "LAK": 200.0, "HSE06": 212.0}, {"member": "cell 4, site 149, In 3 (4 O)", "note": "Its form is shallow in r²SCAN, and may ionise in a larger cell. Its form is of a sort that in HSE06 is almost never as stable as charge +1, except in Ga-rich films with no In.", "r²SCAN": 227.0, "LAK": 239.0, "HSE06": 237.0}, {"member": "cell 4, site 159, In 3 (4 O)", "note": "Its form is shallow in r²SCAN, and may ionise in a larger cell. Its form leaves a lasting rearrangement of the film. Its form is of a sort that in HSE06 is almost never as stable as charge +1, except in Ga-rich films with no In.", "r²SCAN": 403.0, "LAK": 412.0, "HSE06": 427.0}, {"member": "cell 5, site 133, In 1 (3 O)", "note": "Its form leaves a lasting rearrangement of the film. Its form is of a sort that in HSE06 is almost never as stable as charge +1, except in Ga-rich films with no In.", "LAK": 335.0, "HSE06": 343.0}, {"member": "cell 5, site 136, In 9 (5 O)", "note": "Its form leaves a lasting rearrangement of the film. Its form is of a sort that in HSE06 is almost never as stable as charge +1, except in Ga-rich films with no In.", "HSE06": 334.0}, {"member": "cell 5, site 85, In 8 (3 O)", "note": "Its form is of a sort that in HSE06 is almost never as stable as charge +1, except in Ga-rich films with no In.", "r²SCAN": 364.0, "LAK": 380.0, "HSE06": 386.0}, {"member": "cell 6, site 126, In 11 (3 O)", "note": "Its form leaves a lasting rearrangement of the film. Its form is of a sort that in HSE06 is almost never as stable as charge +1, except in Ga-rich films with no In. Its form relaxes to another structure in HSE06.", "r²SCAN": 252.0, "LAK": 270.0, "HSE06": 270.0}, {"note": "Its form leaves a lasting rearrangement of the film. Its form lies over another that a wider search found at its site. Its form is of a sort that in HSE06 is almost never as stable as charge +1, except in Ga-rich films with no In.", "r²SCAN": 414.0, "LAK": 422.0, "HSE06": 440.0}, {"member": "cell 6, site 136, In 11 (3 O)", "note": "Its form leaves a lasting rearrangement of the film. Its form is of a sort that in HSE06 is almost never as stable as charge +1, except in Ga-rich films with no In.", "r²SCAN": 338.0, "LAK": 351.0, "HSE06": 362.0}, {"member": "cell 6, site 145, from a search of the whole cell, In 10 (4 O)", "note": "Its form leaves a lasting rearrangement of the film. Its form is of a sort that in HSE06 is almost never as stable as charge +1, except in Ga-rich films with no In.", "LAK": 184.0, "HSE06": 189.0}, {"note": "Its form leaves a lasting rearrangement of the film. Its form is of a sort that in HSE06 is almost never as stable as charge +1, except in Ga-rich films with no In."}, {"note": "Its form is of a sort that in HSE06 is almost never as stable as charge +1, except in Ga-rich films with no In."}, {"member": "cell 7, site 89, In 2 (5 O)", "note": "Its form leaves a lasting rearrangement of the film. Its form lies over another that a wider search found at its site. Its form is of a sort that in HSE06 is almost never as stable as charge +1, except in Ga-rich films with no In.", "r²SCAN": 325.0, "LAK": 335.0, "HSE06": 350.0}, {"member": "cell 7, site 89, from a search of the whole cell, In 2 (5 O)", "note": "Its form leaves a lasting rearrangement of the film. Its form is of a sort that in HSE06 is almost never as stable as charge +1, except in Ga-rich films with no In.", "LAK": 328.0}, {"note": "Its form is of a sort that in HSE06 is almost never as stable as charge +1, except in Ga-rich films with no In."}, {"member": "cell 8, site 73, In 6 (4 O)", "note": "Its form is of a sort that in HSE06 is almost never as stable as charge +1, except in Ga-rich films with no In.", "r²SCAN": 257.0, "LAK": 257.0}, {"member": "cell 8, site 82, In 6 (3 O)", "note": "Its form is of a sort that in HSE06 is almost never as stable as charge +1, except in Ga-rich films with no In.", "r²SCAN": 271.0}, {"member": "cell 8, site 91, In 2 (5 O)", "note": "Its form is of a sort that in HSE06 is almost never as stable as charge +1, except in Ga-rich films with no In.", "r²SCAN": 134.0, "LAK": 133.0, "HSE06": 141.0}]}, {"quantity": "the size of ¹⁷O's C_Q at a hydroxyl's O at charge +1, in MHz", "methods_and_checks": ["Plane-wave PAW DFT in VASP 6.6.1, with the potentials In_d, Ga_d_GW, Zn, O and H, at 450 eV, in a periodic amorphous cell of about 72 metal atoms, made self-consistent at the one k-point (¼, ¼, ¼). Each run begins with a rough one in PBEsol, which in a charged cell gives a BRMIX warning, as it starts from neutral atoms. Every run is a single point at a structure that r²SCAN relaxed in our DFT code, in a cell that a learned potential had quenched. A defect's structure is a minimum from a search about one site. It needn't be the lowest there, nor its charge the stable one. The cell has one defect for about 100 O, and a uniform background cancels any charge. Its O are matched to the perfect film's by the least movement, which also names any vacant site, and a distance from the defect is from the nearest of that site and its H. r²SCAN and LAK are meta-GGAs, and HSE06 is a screened hybrid. A quadrupole coupling, as NMR sees it, is C_Q = eQV_zz/h, where V_zz is the largest principal value in size of the electric field gradient at the nucleus, with the atoms at rest and no spin. η is that tensor's asymmetry, from 0 to 1, and near 1 the sign of C_Q means little. Q is 2.85783 for ²H, −25.58 for ¹⁷O, 772 for ¹¹⁵In, 107 for ⁷¹Ga and 122 for ⁶⁷Zn, in mb (Pyykkö, Mol. Phys. 116, 1328, 2018), the last good to 8%. The cores are frozen, so their polarisation is left out. The atoms described are any H, any hydroxyl's O, the nearest metal to any H on metal and, where electrons are trapped, the nearby metal or pair of metals whose spheres gain most s electrons in r²SCAN. Beside an H, those must also match the metals that hold the electrons in our DFT code. If that leaves no O or no metal, the most changed one is added, which is that within 4 Å whose 1s level the defect moves most, up or down. In, Ga and Zn count as bonded to O within 2.65, 2.35 and 2.5 Å, and to H within 2.45, 2.2 and 2.25, and H to O within 1.3. Against PySCF's r²SCAN with all electrons in 11 small molecules, the gradients at In, Ga and Zn were on average 10 to 12% too small with the usual potentials, and 2 to 4% with semicore ones, which free the next s and p shells. With either they were about 4% too small at O, and 3% too large at H. In four cells of amorphous InGaZnO₄, semicore potentials raised In's by 10%, Ga's by 9% and Zn's by 4%. No value here is corrected for that. In five defects' cells with the usual potentials, a cutoff of 600 eV or four k-points moved an element's in r²SCAN by under 1% on average. No larger cell was tried, and no second code has repeated a film. Against seven measured couplings of Zn, Ga and O in crystalline oxides and hydroxides, r²SCAN's median miss was 20%, which misses our bar of 15%, LAK's 20% and HSE06's 18%. r²SCAN's were 20 to 26% too small at three Ga, 43% at the one Zn, and up to 17% too large at three O. With semicore potentials, which we tried afterwards, its median miss was 18%. We found none at In or H, or in a film."], "members": [{"member": "cell 1, site 108, O 138 (InGa)", "r²SCAN": 7.14, "LAK": 6.98, "HSE06": 7.28}, {"member": "cell 1, site 158, O 173 (Ga2)", "r²SCAN": 5.98, "LAK": 6.25, "HSE06": 5.98}, {"member": "cell 1, site 78, O 90 (GaZn)", "r²SCAN": 5.97, "LAK": 6.14, "HSE06": 6.04}, {"member": "cell 1, site 95, O 123 (InGa)", "note": "Its form leaves a lasting rearrangement of the film.", "r²SCAN": 6.66, "LAK": 6.39, "HSE06": 6.89}, {"r²SCAN": 7.33, "LAK": 7.24, "HSE06": 7.43}, {"r²SCAN": 5.54, "LAK": 5.43, "HSE06": 5.67}, {"member": "cell 2, site 164, O 154 (InGa2)", "r²SCAN": 4.07, "LAK": 4.39, "HSE06": 4.06}, {"member": "cell 2, site 75, O 97 (In2)", "r²SCAN": 6.65, "LAK": 6.61, "HSE06": 6.87}, {"member": "cell 3, site 107, O 172 (InGa2)", "r²SCAN": 3.12, "LAK": 3.21, "HSE06": 3.2}, {"member": "cell 3, site 129, O 163 (Ga2)", "note": "Its form lies over another that a wider search found at its site.", "r²SCAN": 7.61, "LAK": 7.48, "HSE06": 7.74}, {"member": "cell 3, site 134, O 134 (GaZn)", "LAK": 6.37, "HSE06": 6.08}, {"member": "cell 3, site 72, O 133 (In2Ga)", "r²SCAN": 5.22, "LAK": 5.53, "HSE06": 5.17}, {"member": "cell 4, site 108, O 109 (Ga2)", "r²SCAN": 6.22, "LAK": 6.13, "HSE06": 6.35}, {"member": "cell 4, site 149, O 139 (Ga2)", "r²SCAN": 6.27, "LAK": 6.42, "HSE06": 6.32}, {"member": "cell 4, site 159, O 134 (In2Ga)", "note": "Its form lies over another that a wider search found at its site.", "r²SCAN": 5.88, "LAK": 6.2, "HSE06": 5.88}, {"member": "cell 5, site 133, O 92 (GaZn)", "r²SCAN": 6.36, "LAK": 6.15, "HSE06": 6.52}, {"member": "cell 5, site 136, O 153 (GaZn)", "r²SCAN": 5.42, "LAK": 5.23, "HSE06": 5.6}, {"member": "cell 5, site 144, O 156 (InGaZn)", "r²SCAN": 4.67, "LAK": 4.94, "HSE06": 4.71}, {"member": "cell 5, site 85, O 85 (InGa)", "r²SCAN": 7.46, "LAK": 7.31, "HSE06": 7.61}, {"member": "cell 6, site 126, O 118 (InGa2)", "r²SCAN": 4.29, "HSE06": 4.37}, {"r²SCAN": 5.14, "LAK": 5.39, "HSE06": 5.19}, {"member": "cell 6, site 136, O 94 (InGa)", "note": "Its form leaves a lasting rearrangement of the film.", "r²SCAN": 7.4, "LAK": 7.33, "HSE06": 7.5}, {"member": "cell 6, site 145, O 85 (InGaZn)", "r²SCAN": 6.32, "LAK": 6.54, "HSE06": 6.34}, {"r²SCAN": 6.95, "LAK": 7.1, "HSE06": 6.99}, {"r²SCAN": 4.08, "LAK": 4.37, "HSE06": 4.13}, {"note": "Its form leaves a lasting rearrangement of the film.", "r²SCAN": 7.74, "LAK": 7.56, "HSE06": 7.89}, {"member": "cell 7, site 89, O 92 (InGaZn)", "note": "Its form leaves a lasting rearrangement of the film.", "r²SCAN": 4.91, "LAK": 5.15, "HSE06": 4.92}, {"r²SCAN": 6.19, "LAK": 6.42, "HSE06": 6.24}, {"member": "cell 8, site 73, O 152 (GaZn)", "note": "Its form leaves a lasting rearrangement of the film.", "r²SCAN": 7.58, "LAK": 7.34, "HSE06": 7.72}, {"member": "cell 8, site 82, O 82 (Ga2)", "r²SCAN": 5.03, "LAK": 5.0, "HSE06": 5.1}, {"member": "cell 8, site 91, O 159 (Ga2)", "r²SCAN": 5.56, "LAK": 5.75, "HSE06": 5.6}]}, {"quantity": "the size of ¹⁷O's C_Q at a hydroxyl's O at charge −1 (with two electrons trapped on metals), in MHz", "methods_and_checks": ["Plane-wave PAW DFT in VASP 6.6.1, with the potentials In_d, Ga_d_GW, Zn, O and H, at 450 eV, in a periodic amorphous cell of about 72 metal atoms, made self-consistent at the one k-point (¼, ¼, ¼). Each run begins with a rough one in PBEsol, which in a charged cell gives a BRMIX warning, as it starts from neutral atoms. Every run is a single point at a structure that r²SCAN relaxed in our DFT code, in a cell that a learned potential had quenched. A defect's structure is a minimum from a search about one site. It needn't be the lowest there, nor its charge the stable one. The cell has one defect for about 100 O, and a uniform background cancels any charge. Its O are matched to the perfect film's by the least movement, which also names any vacant site, and a distance from the defect is from the nearest of that site and its H. r²SCAN and LAK are meta-GGAs, and HSE06 is a screened hybrid. A quadrupole coupling, as NMR sees it, is C_Q = eQV_zz/h, where V_zz is the largest principal value in size of the electric field gradient at the nucleus, with the atoms at rest and no spin. η is that tensor's asymmetry, from 0 to 1, and near 1 the sign of C_Q means little. Q is 2.85783 for ²H, −25.58 for ¹⁷O, 772 for ¹¹⁵In, 107 for ⁷¹Ga and 122 for ⁶⁷Zn, in mb (Pyykkö, Mol. Phys. 116, 1328, 2018), the last good to 8%. The cores are frozen, so their polarisation is left out. The atoms described are any H, any hydroxyl's O, the nearest metal to any H on metal and, where electrons are trapped, the nearby metal or pair of metals whose spheres gain most s electrons in r²SCAN. Beside an H, those must also match the metals that hold the electrons in our DFT code. If that leaves no O or no metal, the most changed one is added, which is that within 4 Å whose 1s level the defect moves most, up or down. In, Ga and Zn count as bonded to O within 2.65, 2.35 and 2.5 Å, and to H within 2.45, 2.2 and 2.25, and H to O within 1.3. Against PySCF's r²SCAN with all electrons in 11 small molecules, the gradients at In, Ga and Zn were on average 10 to 12% too small with the usual potentials, and 2 to 4% with semicore ones, which free the next s and p shells. With either they were about 4% too small at O, and 3% too large at H. In four cells of amorphous InGaZnO₄, semicore potentials raised In's by 10%, Ga's by 9% and Zn's by 4%. No value here is corrected for that. In five defects' cells with the usual potentials, a cutoff of 600 eV or four k-points moved an element's in r²SCAN by under 1% on average. No larger cell was tried, and no second code has repeated a film. Against seven measured couplings of Zn, Ga and O in crystalline oxides and hydroxides, r²SCAN's median miss was 20%, which misses our bar of 15%, LAK's 20% and HSE06's 18%. r²SCAN's were 20 to 26% too small at three Ga, 43% at the one Zn, and up to 17% too large at three O. With semicore potentials, which we tried afterwards, its median miss was 18%. We found none at In or H, or in a film."], "members": [{"member": "cell 1, site 108, O 159 (InGa2)", "note": "Its form leaves a lasting rearrangement of the film. Its form is of a sort that in HSE06 is almost never as stable as charge +1, except in Ga-rich films with no In.", "r²SCAN": 4.54, "LAK": 4.78, "HSE06": 4.65}, {"member": "cell 1, site 158, O 96 (Ga2)", "note": "Its form is of a sort that in HSE06 is almost never as stable as charge +1, except in Ga-rich films with no In.", "r²SCAN": 6.87, "LAK": 7.13, "HSE06": 6.85}, {"member": "cell 1, site 78, O 90 (GaZn)", "note": "Its form is of a sort that in HSE06 is almost never as stable as charge +1, except in Ga-rich films with no In.", "r²SCAN": 6.41, "LAK": 6.21, "HSE06": 6.56}, {"member": "cell 1, site 95, O 155 (GaZn)", "note": "Its form is shallow in r²SCAN, and may ionise in a larger cell. Its form is of a sort that in HSE06 is almost never as stable as charge +1, except in Ga-rich films with no In.", "r²SCAN": 6.66, "LAK": 6.6, "HSE06": 6.84}, {"note": "Its form leaves a lasting rearrangement of the film. Its form is of a sort that in HSE06 is almost never as stable as charge +1, except in Ga-rich films with no In.", "r²SCAN": 7.61, "LAK": 7.5, "HSE06": 7.7}, {"note": "Its form leaves a lasting rearrangement of the film. Its form is of a sort that in HSE06 is almost never as stable as charge +1, except in Ga-rich films with no In.", "r²SCAN": 5.83, "LAK": 5.73, "HSE06": 5.97}, {"member": "cell 2, site 164, O 155 (Ga2)", "note": "Its form is shallow in r²SCAN, and may ionise in a larger cell. Its form lies over another that a wider search found at its site. Its form is of a sort that in HSE06 is almost never as stable as charge +1, except in Ga-rich films with no In.", "r²SCAN": 5.34, "LAK": 5.37, "HSE06": 5.5}, {"member": "cell 2, site 75, O 97 (InGa)", "note": "Its form leaves a lasting rearrangement of the film. Its form is of a sort that in HSE06 is almost never as stable as charge +1, except in Ga-rich films with no In.", "r²SCAN": 4.57, "LAK": 4.74, "HSE06": 4.63}, {"member": "cell 3, site 107, O 109 (InGaZn)", "note": "Its form is of a sort that in HSE06 is almost never as stable as charge +1, except in Ga-rich films with no In.", "r²SCAN": 6.53, "LAK": 6.89, "HSE06": 6.53}, {"member": "cell 3, site 129, O 86 (Ga2)", "note": "Its form leaves a lasting rearrangement of the film. Its form is of a sort that in HSE06 is almost never as stable as charge +1, except in Ga-rich films with no In.", "r²SCAN": 5.77, "LAK": 5.66, "HSE06": 5.91}, {"member": "cell 3, site 134, O 102 (InZn2)", "note": "Its form is shallow in r²SCAN, and may ionise in a larger cell. Its form is of a sort that in HSE06 is almost never as stable as charge +1, except in Ga-rich films with no In.", "r²SCAN": 2.16, "LAK": 2.47, "HSE06": 2.18}, {"member": "cell 3, site 72, O 98 (InGaZn)", "note": "Its form lies over another that a wider search found at its site. Its form is of a sort that in HSE06 is almost never as stable as charge +1, except in Ga-rich films with no In.", "r²SCAN": 4.7, "HSE06": 4.7}, {"member": "cell 4, site 108, O 103 (GaZn2)", "note": "Its form leaves a lasting rearrangement of the film. Its form is of a sort that in HSE06 is almost never as stable as charge +1, except in Ga-rich films with no In.", "r²SCAN": 3.73, "LAK": 3.94, "HSE06": 3.84}, {"note": "Its form is of a sort that in HSE06 is almost never as stable as charge +1, except in Ga-rich films with no In.", "r²SCAN": 6.77, "LAK": 6.92, "HSE06": 6.84}, {"member": "cell 4, site 149, O 139 (Ga3)", "note": "Its form is shallow in r²SCAN, and may ionise in a larger cell. Its form is of a sort that in HSE06 is almost never as stable as charge +1, except in Ga-rich films with no In.", "r²SCAN": 4.29, "LAK": 4.58, "HSE06": 4.3}, {"member": "cell 4, site 159, O 95 (InGaZn)", "note": "Its form is shallow in r²SCAN, and may ionise in a larger cell. Its form leaves a lasting rearrangement of the film. Its form is of a sort that in HSE06 is almost never as stable as charge +1, except in Ga-rich films with no In.", "r²SCAN": 6.33, "LAK": 6.6, "HSE06": 6.3}, {"member": "cell 5, site 133, O 122 (Ga2)", "note": "Its form leaves a lasting rearrangement of the film. Its form is of a sort that in HSE06 is almost never as stable as charge +1, except in Ga-rich films with no In.", "r²SCAN": 7.16, "LAK": 7.03, "HSE06": 7.27}, {"member": "cell 5, site 136, O 137 (In2Ga)", "note": "Its form leaves a lasting rearrangement of the film. Its form is of a sort that in HSE06 is almost never as stable as charge +1, except in Ga-rich films with no In.", "r²SCAN": 6.78, "LAK": 7.19, "HSE06": 6.72}, {"member": "cell 5, site 144, O 163 (GaZn2)", "note": "Its form leaves a lasting rearrangement of the film. Its form is of a sort that in HSE06 is almost never as stable as charge +1, except in Ga-rich films with no In.", "r²SCAN": 4.45, "LAK": 4.77, "HSE06": 4.52}, {"member": "cell 5, site 85, O 85 (InGa)", "note": "Its form is of a sort that in HSE06 is almost never as stable as charge +1, except in Ga-rich films with no In.", "r²SCAN": 7.31, "LAK": 7.18, "HSE06": 7.44}, {"member": "cell 6, site 126, O 135 (InGa2)", "note": "Its form leaves a lasting rearrangement of the film. Its form is of a sort that in HSE06 is almost never as stable as charge +1, except in Ga-rich films with no In. Its form relaxes to another structure in HSE06.", "r²SCAN": 6.51, "LAK": 6.89, "HSE06": 6.46}, {"note": "Its form leaves a lasting rearrangement of the film. Its form lies over another that a wider search found at its site. Its form is of a sort that in HSE06 is almost never as stable as charge +1, except in Ga-rich films with no In.", "r²SCAN": 6.44, "LAK": 6.68, "HSE06": 6.45}, {"member": "cell 6, site 136, O 138 (Ga2Zn)", "note": "Its form leaves a lasting rearrangement of the film. Its form is of a sort that in HSE06 is almost never as stable as charge +1, except in Ga-rich films with no In.", "r²SCAN": 4.37, "LAK": 4.63, "HSE06": 4.38}, {"member": "cell 6, site 145, O 83 (InGa)", "note": "Its form leaves a lasting rearrangement of the film. Its form lies over another that a wider search found at its site. Its form is of a sort that in HSE06 is almost never as stable as charge +1, except in Ga-rich films with no In.", "r²SCAN": 6.79, "LAK": 7.09, "HSE06": 6.77}, {"member": "cell 6, site 145, from a search of the whole cell, O 85 (InGa)", "note": "Its form leaves a lasting rearrangement of the film. Its form is of a sort that in HSE06 is almost never as stable as charge +1, except in Ga-rich films with no In.", "r²SCAN": 6.35, "LAK": 6.54}, {"note": "Its form leaves a lasting rearrangement of the film. Its form is of a sort that in HSE06 is almost never as stable as charge +1, except in Ga-rich films with no In.", "r²SCAN": 4.52, "LAK": 4.85, "HSE06": 4.54}, {"member": "cell 7, site 161, O 93 (Ga2)", "note": "Its form is shallow in r²SCAN, and may ionise in a larger cell. Its form is of a sort that in HSE06 is almost never as stable as charge +1, except in Ga-rich films with no In.", "r²SCAN": 7.4, "LAK": 7.22, "HSE06": 7.54}, {"note": "Its form is of a sort that in HSE06 is almost never as stable as charge +1, except in Ga-rich films with no In.", "r²SCAN": 5.22, "LAK": 5.59, "HSE06": 5.2}, {"member": "cell 7, site 89, O 143 (InGa2)", "note": "Its form leaves a lasting rearrangement of the film. Its form lies over another that a wider search found at its site. Its form is of a sort that in HSE06 is almost never as stable as charge +1, except in Ga-rich films with no In.", "r²SCAN": 4.69, "LAK": 4.71, "HSE06": 4.89}, {"member": "cell 7, site 89, from a search of the whole cell, O 113 (Ga2)", "note": "Its form leaves a lasting rearrangement of the film. Its form is of a sort that in HSE06 is almost never as stable as charge +1, except in Ga-rich films with no In.", "r²SCAN": 5.19, "LAK": 5.03, "HSE06": 5.33}, {"note": "Its form is of a sort that in HSE06 is almost never as stable as charge +1, except in Ga-rich films with no In.", "r²SCAN": 5.06, "LAK": 5.41, "HSE06": 5.0}, {"member": "cell 8, site 73, O 98 (InGa)", "note": "Its form is of a sort that in HSE06 is almost never as stable as charge +1, except in Ga-rich films with no In.", "r²SCAN": 6.66, "LAK": 6.52, "HSE06": 6.79}, {"member": "cell 8, site 82, O 106 (InGa2)", "note": "Its form is of a sort that in HSE06 is almost never as stable as charge +1, except in Ga-rich films with no In.", "r²SCAN": 5.76, "LAK": 6.01, "HSE06": 5.78}, {"member": "cell 8, site 91, O 166 (In2)", "note": "Its form is of a sort that in HSE06 is almost never as stable as charge +1, except in Ga-rich films with no In.", "r²SCAN": 6.65, "LAK": 6.81, "HSE06": 6.87}]}, {"quantity": "the size of ¹⁷O's C_Q at the most changed O within 4 Å at charge −1, in MHz", "methods_and_checks": ["Plane-wave PAW DFT in VASP 6.6.1, with the potentials In_d, Ga_d_GW, Zn, O and H, at 450 eV, in a periodic amorphous cell of about 72 metal atoms, made self-consistent at the one k-point (¼, ¼, ¼). Each run begins with a rough one in PBEsol, which in a charged cell gives a BRMIX warning, as it starts from neutral atoms. Every run is a single point at a structure that r²SCAN relaxed in our DFT code, in a cell that a learned potential had quenched. A defect's structure is a minimum from a search about one site. It needn't be the lowest there, nor its charge the stable one. The cell has one defect for about 100 O, and a uniform background cancels any charge. Its O are matched to the perfect film's by the least movement, which also names any vacant site, and a distance from the defect is from the nearest of that site and its H. r²SCAN and LAK are meta-GGAs, and HSE06 is a screened hybrid. A quadrupole coupling, as NMR sees it, is C_Q = eQV_zz/h, where V_zz is the largest principal value in size of the electric field gradient at the nucleus, with the atoms at rest and no spin. η is that tensor's asymmetry, from 0 to 1, and near 1 the sign of C_Q means little. Q is 2.85783 for ²H, −25.58 for ¹⁷O, 772 for ¹¹⁵In, 107 for ⁷¹Ga and 122 for ⁶⁷Zn, in mb (Pyykkö, Mol. Phys. 116, 1328, 2018), the last good to 8%. The cores are frozen, so their polarisation is left out. The atoms described are any H, any hydroxyl's O, the nearest metal to any H on metal and, where electrons are trapped, the nearby metal or pair of metals whose spheres gain most s electrons in r²SCAN. Beside an H, those must also match the metals that hold the electrons in our DFT code. If that leaves no O or no metal, the most changed one is added, which is that within 4 Å whose 1s level the defect moves most, up or down. In, Ga and Zn count as bonded to O within 2.65, 2.35 and 2.5 Å, and to H within 2.45, 2.2 and 2.25, and H to O within 1.3. Against PySCF's r²SCAN with all electrons in 11 small molecules, the gradients at In, Ga and Zn were on average 10 to 12% too small with the usual potentials, and 2 to 4% with semicore ones, which free the next s and p shells. With either they were about 4% too small at O, and 3% too large at H. In four cells of amorphous InGaZnO₄, semicore potentials raised In's by 10%, Ga's by 9% and Zn's by 4%. No value here is corrected for that. In five defects' cells with the usual potentials, a cutoff of 600 eV or four k-points moved an element's in r²SCAN by under 1% on average. No larger cell was tried, and no second code has repeated a film. Against seven measured couplings of Zn, Ga and O in crystalline oxides and hydroxides, r²SCAN's median miss was 20%, which misses our bar of 15%, LAK's 20% and HSE06's 18%. r²SCAN's were 20 to 26% too small at three Ga, 43% at the one Zn, and up to 17% too large at three O. With semicore potentials, which we tried afterwards, its median miss was 18%. We found none at In or H, or in a film."], "members": [{"member": "cell 1, site 108, O 165 (Ga3)", "note": "Its form is of a sort that usually isn't the lowest at this charge.", "r²SCAN": 5.81, "LAK": 5.55, "HSE06": 5.94}, {"member": "cell 1, site 158, O 114 (In2GaZn)", "note": "Its form leaves a lasting rearrangement of the film. Its form is of a sort that usually isn't the lowest at this charge.", "r²SCAN": 3.65, "LAK": 3.48, "HSE06": 3.83}, {"member": "cell 1, site 78, O 165 (Ga2Zn)", "note": "Its form is of a sort that usually isn't the lowest at this charge.", "r²SCAN": 5.56, "LAK": 5.29, "HSE06": 5.69}, {"member": "cell 1, site 95, O 150 (Ga2Zn)", "note": "Its form is of a sort that usually isn't the lowest at this charge.", "r²SCAN": 5.2, "LAK": 4.97, "HSE06": 5.35}, {"note": "Its form leaves a lasting rearrangement of the film. Its form is of a sort that usually isn't the lowest at this charge.", "r²SCAN": 5.31, "LAK": 4.93, "HSE06": 5.52}, {"note": "Its form is of a sort that usually isn't the lowest at this charge.", "r²SCAN": 5.27, "LAK": 5.01, "HSE06": 5.4}, {"member": "cell 2, site 164, O 168 (InGaZn)", "note": "Its form is of a sort that usually isn't the lowest at this charge.", "r²SCAN": 5.54, "LAK": 5.25, "HSE06": 5.69}, {"member": "cell 2, site 75, O 125 (InGa2)", "note": "Its form is of a sort that usually isn't the lowest at this charge.", "r²SCAN": 4.75, "LAK": 4.52, "HSE06": 4.93}, {"member": "cell 3, site 107, O 136 (Ga2Zn)", "note": "Its form is of a sort that usually isn't the lowest at this charge.", "r²SCAN": 5.4, "LAK": 5.06, "HSE06": 5.57}, {"member": "cell 3, site 129, O 157 (In2Ga)", "note": "Its form leaves a lasting rearrangement of the film. Its form is of a sort that usually isn't the lowest at this charge.", "r²SCAN": 5.1, "LAK": 4.62, "HSE06": 5.44}, {"member": "cell 3, site 134, O 98 (In2GaZn)", "note": "Its form is of a sort that usually isn't the lowest at this charge.", "r²SCAN": 3.03, "LAK": 2.87, "HSE06": 3.08}, {"member": "cell 3, site 72, O 141 (Ga2Zn)", "note": "Its form is of a sort that usually isn't the lowest at this charge.", "r²SCAN": 4.28, "LAK": 4.0, "HSE06": 4.43}, {"member": "cell 4, site 108, O 93 (Ga3Zn)", "note": "Its form is of a sort that usually isn't the lowest at this charge.", "r²SCAN": 2.81, "LAK": 2.7, "HSE06": 2.92}, {"note": "Its form is of a sort that usually isn't the lowest at this charge.", "r²SCAN": 4.56, "LAK": 4.3, "HSE06": 4.69}, {"member": "cell 4, site 149, O 99 (InGa2Zn)", "note": "Its form is of a sort that usually isn't the lowest at this charge.", "r²SCAN": 3.13, "LAK": 2.98, "HSE06": 3.23}, {"member": "cell 4, site 159, O 119 (In2Ga)", "note": "Its form is of a sort that usually isn't the lowest at this charge.", "r²SCAN": 5.86, "LAK": 5.45, "HSE06": 6.11}, {"member": "cell 5, site 133, O 166 (Ga2Zn2)", "note": "Its form is of a sort that usually isn't the lowest at this charge.", "r²SCAN": 2.78, "LAK": 2.64, "HSE06": 2.86}, {"member": "cell 5, site 136, O 105 (Ga3)", "note": "Its form is of a sort that usually isn't the lowest at this charge.", "r²SCAN": 5.42, "LAK": 5.14, "HSE06": 5.58}, {"member": "cell 5, site 144, O 117 (In2Zn)", "note": "Its form is of a sort that usually isn't the lowest at this charge.", "r²SCAN": 4.67, "LAK": 4.27, "HSE06": 4.86}, {"note": "Its form is of a sort that usually isn't the lowest at this charge.", "r²SCAN": 3.19, "LAK": 2.88, "HSE06": 3.34}, {"member": "cell 6, site 126, O 94 (InGa2Zn)", "note": "Its form leaves a lasting rearrangement of the film. Its form is of a sort that usually isn't the lowest at this charge.", "r²SCAN": 3.2, "LAK": 3.08, "HSE06": 3.33}, {"note": "Its form leaves a lasting rearrangement of the film. Its form is of a sort that usually isn't the lowest at this charge.", "r²SCAN": 2.74, "LAK": 2.53, "HSE06": 2.91}, {"member": "cell 6, site 136, O 85 (InGaZn)", "note": "Its form is of a sort that usually isn't the lowest at this charge.", "r²SCAN": 5.8, "LAK": 5.31, "HSE06": 6.01}, {"member": "cell 6, site 145, O 115 (Ga2)", "note": "Its form is of a sort that usually isn't the lowest at this charge.", "r²SCAN": 6.26, "LAK": 5.87, "HSE06": 6.52}, {"note": "Its form leaves a lasting rearrangement of the film. Its form is of a sort that usually isn't the lowest at this charge.", "r²SCAN": 1.78, "LAK": 1.67, "HSE06": 1.94}, {"member": "cell 7, site 161, O 99 (Ga3)", "note": "Its form leaves a lasting rearrangement of the film. Its form is of a sort that usually isn't the lowest at this charge.", "r²SCAN": 3.55, "LAK": 3.27, "HSE06": 3.71}, {"note": "Its form leaves a lasting rearrangement of the film. Its form is of a sort that usually isn't the lowest at this charge.", "r²SCAN": 5.15, "HSE06": 5.32}, {"member": "cell 7, site 89, O 140 (Ga4)", "note": "Its form leaves a lasting rearrangement of the film. Its form is of a sort that usually isn't the lowest at this charge.", "r²SCAN": 3.33, "LAK": 3.22, "HSE06": 3.38}, {"note": "Its form leaves a lasting rearrangement of the film. Its form lies over another that a wider search found at its site. Its form is of a sort that usually isn't the lowest at this charge."}, {"member": "cell 8, site 73, O 143 (InGa2)", "note": "Its form leaves a lasting rearrangement of the film. Its form is of a sort that usually isn't the lowest at this charge.", "r²SCAN": 4.48, "LAK": 4.27, "HSE06": 4.63}, {"member": "cell 8, site 82, O 167 (Ga3)", "note": "Its form is of a sort that usually isn't the lowest at this charge.", "r²SCAN": 5.82, "LAK": 5.48, "HSE06": 5.98}, {"member": "cell 8, site 91, O 166 (In2Ga)", "note": "Its form is of a sort that usually isn't the lowest at this charge.", "r²SCAN": 5.33, "LAK": 4.86, "HSE06": 5.56}]}, {"quantity": "the size of ⁶⁷Zn's C_Q at the nearest metal to an H on metal at charge −1, in MHz", "methods_and_checks": ["Plane-wave PAW DFT in VASP 6.6.1, with the potentials In_d, Ga_d_GW, Zn, O and H, at 450 eV, in a periodic amorphous cell of about 72 metal atoms, made self-consistent at the one k-point (¼, ¼, ¼). Each run begins with a rough one in PBEsol, which in a charged cell gives a BRMIX warning, as it starts from neutral atoms. Every run is a single point at a structure that r²SCAN relaxed in our DFT code, in a cell that a learned potential had quenched. A defect's structure is a minimum from a search about one site. It needn't be the lowest there, nor its charge the stable one. The cell has one defect for about 100 O, and a uniform background cancels any charge. Its O are matched to the perfect film's by the least movement, which also names any vacant site, and a distance from the defect is from the nearest of that site and its H. r²SCAN and LAK are meta-GGAs, and HSE06 is a screened hybrid. A quadrupole coupling, as NMR sees it, is C_Q = eQV_zz/h, where V_zz is the largest principal value in size of the electric field gradient at the nucleus, with the atoms at rest and no spin. η is that tensor's asymmetry, from 0 to 1, and near 1 the sign of C_Q means little. Q is 2.85783 for ²H, −25.58 for ¹⁷O, 772 for ¹¹⁵In, 107 for ⁷¹Ga and 122 for ⁶⁷Zn, in mb (Pyykkö, Mol. Phys. 116, 1328, 2018), the last good to 8%. The cores are frozen, so their polarisation is left out. The atoms described are any H, any hydroxyl's O, the nearest metal to any H on metal and, where electrons are trapped, the nearby metal or pair of metals whose spheres gain most s electrons in r²SCAN. Beside an H, those must also match the metals that hold the electrons in our DFT code. If that leaves no O or no metal, the most changed one is added, which is that within 4 Å whose 1s level the defect moves most, up or down. In, Ga and Zn count as bonded to O within 2.65, 2.35 and 2.5 Å, and to H within 2.45, 2.2 and 2.25, and H to O within 1.3. Against PySCF's r²SCAN with all electrons in 11 small molecules, the gradients at In, Ga and Zn were on average 10 to 12% too small with the usual potentials, and 2 to 4% with semicore ones, which free the next s and p shells. With either they were about 4% too small at O, and 3% too large at H. In four cells of amorphous InGaZnO₄, semicore potentials raised In's by 10%, Ga's by 9% and Zn's by 4%. No value here is corrected for that. In five defects' cells with the usual potentials, a cutoff of 600 eV or four k-points moved an element's in r²SCAN by under 1% on average. No larger cell was tried, and no second code has repeated a film. Against seven measured couplings of Zn, Ga and O in crystalline oxides and hydroxides, r²SCAN's median miss was 20%, which misses our bar of 15%, LAK's 20% and HSE06's 18%. r²SCAN's were 20 to 26% too small at three Ga, 43% at the one Zn, and up to 17% too large at three O. With semicore potentials, which we tried afterwards, its median miss was 18%. We found none at In or H, or in a film."], "members": [{"member": "cell 1, site 108, Zn 69 (4 O and 1 H)", "note": "Its form is of a sort that usually isn't the lowest at this charge.", "r²SCAN": 28.0, "LAK": 28.6, "HSE06": 28.9}, {"member": "cell 3, site 134, Zn 67 (3 O and 1 H)", "note": "Its form is of a sort that usually isn't the lowest at this charge.", "r²SCAN": 30.3, "LAK": 30.7, "HSE06": 30.4}, {"member": "cell 5, site 144, Zn 69 (4 O and 1 H)", "note": "Its form is of a sort that usually isn't the lowest at this charge.", "r²SCAN": 24.4, "LAK": 24.9, "HSE06": 25.1}, {"member": "cell 6, site 136, Zn 66 (4 O and 1 H)", "note": "Its form is of a sort that usually isn't the lowest at this charge.", "r²SCAN": 15.3, "LAK": 15.6, "HSE06": 15.5}, {"note": "Its form leaves a lasting rearrangement of the film. Its form is of a sort that usually isn't the lowest at this charge.", "r²SCAN": 23.5, "LAK": 24.0, "HSE06": 24.3}], "agreement": {"margin": 0.2, "all methods": {"on_each_member's_sign": {"agree": 5, "disagree": 0}, "on_each_pair's_order": {"disagree": 0}}, "LAK against r²SCAN": {"on_each_member's_sign": {"agree": 5, "disagree": 0}, "on_each_pair's_order": {"disagree": 0}, "mean_difference": 0.46, "mean_absolute_difference_as_percent_of_the_mean_size": 1.9, "mean_absolute_difference_in_changes_between_members_as_percent_of_their_mean_size": 2.0}, "HSE06 against r²SCAN": {"on_each_member's_sign": {"agree": 5, "disagree": 0}, "on_each_pair's_order": {"disagree": 0}, "mean_difference": 0.54, "mean_absolute_difference_as_percent_of_the_mean_size": 2.2}}}, {"quantity": "the size of ⁷¹Ga's C_Q at the nearest metal to an H on metal at charge −1, in MHz", "methods_and_checks": ["Plane-wave PAW DFT in VASP 6.6.1, with the potentials In_d, Ga_d_GW, Zn, O and H, at 450 eV, in a periodic amorphous cell of about 72 metal atoms, made self-consistent at the one k-point (¼, ¼, ¼). Each run begins with a rough one in PBEsol, which in a charged cell gives a BRMIX warning, as it starts from neutral atoms. Every run is a single point at a structure that r²SCAN relaxed in our DFT code, in a cell that a learned potential had quenched. A defect's structure is a minimum from a search about one site. It needn't be the lowest there, nor its charge the stable one. The cell has one defect for about 100 O, and a uniform background cancels any charge. Its O are matched to the perfect film's by the least movement, which also names any vacant site, and a distance from the defect is from the nearest of that site and its H. r²SCAN and LAK are meta-GGAs, and HSE06 is a screened hybrid. A quadrupole coupling, as NMR sees it, is C_Q = eQV_zz/h, where V_zz is the largest principal value in size of the electric field gradient at the nucleus, with the atoms at rest and no spin. η is that tensor's asymmetry, from 0 to 1, and near 1 the sign of C_Q means little. Q is 2.85783 for ²H, −25.58 for ¹⁷O, 772 for ¹¹⁵In, 107 for ⁷¹Ga and 122 for ⁶⁷Zn, in mb (Pyykkö, Mol. Phys. 116, 1328, 2018), the last good to 8%. The cores are frozen, so their polarisation is left out. The atoms described are any H, any hydroxyl's O, the nearest metal to any H on metal and, where electrons are trapped, the nearby metal or pair of metals whose spheres gain most s electrons in r²SCAN. Beside an H, those must also match the metals that hold the electrons in our DFT code. If that leaves no O or no metal, the most changed one is added, which is that within 4 Å whose 1s level the defect moves most, up or down. In, Ga and Zn count as bonded to O within 2.65, 2.35 and 2.5 Å, and to H within 2.45, 2.2 and 2.25, and H to O within 1.3. Against PySCF's r²SCAN with all electrons in 11 small molecules, the gradients at In, Ga and Zn were on average 10 to 12% too small with the usual potentials, and 2 to 4% with semicore ones, which free the next s and p shells. With either they were about 4% too small at O, and 3% too large at H. In four cells of amorphous InGaZnO₄, semicore potentials raised In's by 10%, Ga's by 9% and Zn's by 4%. No value here is corrected for that. In five defects' cells with the usual potentials, a cutoff of 600 eV or four k-points moved an element's in r²SCAN by under 1% on average. No larger cell was tried, and no second code has repeated a film. Against seven measured couplings of Zn, Ga and O in crystalline oxides and hydroxides, r²SCAN's median miss was 20%, which misses our bar of 15%, LAK's 20% and HSE06's 18%. r²SCAN's were 20 to 26% too small at three Ga, 43% at the one Zn, and up to 17% too large at three O. With semicore potentials, which we tried afterwards, its median miss was 18%. We found none at In or H, or in a film."], "members": [{"member": "cell 1, site 158, Ga 13 (5 O and 1 H)", "note": "Its form leaves a lasting rearrangement of the film. Its form is of a sort that usually isn't the lowest at this charge.", "r²SCAN": 23.5, "LAK": 23.8, "HSE06": 24.0}, {"member": "cell 1, site 78, Ga 40 (4 O and 1 H)", "note": "Its form is of a sort that usually isn't the lowest at this charge.", "r²SCAN": 22.6, "LAK": 22.9, "HSE06": 23.1}, {"member": "cell 1, site 95, Ga 18 (4 O and 1 H)", "note": "Its form is of a sort that usually isn't the lowest at this charge.", "r²SCAN": 15.7, "LAK": 15.9, "HSE06": 16.5}, {"note": "Its form leaves a lasting rearrangement of the film. Its form is of a sort that usually isn't the lowest at this charge.", "r²SCAN": 22.5, "LAK": 22.4, "HSE06": 23.0}, {"note": "Its form is of a sort that usually isn't the lowest at this charge.", "r²SCAN": 20.7, "LAK": 20.7, "HSE06": 21.1}, {"member": "cell 2, site 164, Ga 13 (3 O and 1 H)", "note": "Its form is of a sort that usually isn't the lowest at this charge.", "r²SCAN": 10.5, "LAK": 10.5, "HSE06": 10.9}, {"member": "cell 3, site 107, Ga 55 (4 O and 1 H)", "note": "Its form is of a sort that usually isn't the lowest at this charge.", "r²SCAN": 15.3, "LAK": 15.3, "HSE06": 15.6}, {"member": "cell 3, site 129, Ga 36 (3 O and 1 H)", "note": "Its form leaves a lasting rearrangement of the film. Its form is of a sort that usually isn't the lowest at this charge.", "r²SCAN": 20.8, "LAK": 20.7, "HSE06": 21.3}, {"member": "cell 3, site 72, Ga 58 (4 O and 1 H)", "note": "Its form is of a sort that usually isn't the lowest at this charge.", "r²SCAN": 31.6, "LAK": 31.5, "HSE06": 32.5}, {"member": "cell 4, site 108, Ga 27 (4 O and 1 H)", "note": "Its form is of a sort that usually isn't the lowest at this charge.", "r²SCAN": 26.5, "LAK": 26.8, "HSE06": 27.2}, {"note": "Its form is of a sort that usually isn't the lowest at this charge.", "r²SCAN": 18.1, "LAK": 18.2, "HSE06": 18.4}, {"member": "cell 4, site 149, Ga 48 (3 O and 1 H)", "note": "Its form is of a sort that usually isn't the lowest at this charge.", "r²SCAN": 5.6, "LAK": 5.7, "HSE06": 5.8}, {"member": "cell 5, site 133, Ga 48 (5 O and 1 H)", "note": "Its form is of a sort that usually isn't the lowest at this charge.", "r²SCAN": 16.1, "LAK": 16.4, "HSE06": 16.6}, {"member": "cell 5, site 136, Ga 28 (4 O and 1 H)", "note": "Its form is of a sort that usually isn't the lowest at this charge.", "r²SCAN": 13.1, "LAK": 13.3, "HSE06": 13.3}, {"member": "cell 5, site 85, Ga 52 (4 O and 1 H)", "note": "Its form is of a sort that usually isn't the lowest at this charge.", "r²SCAN": 20.9, "LAK": 21.2, "HSE06": 21.4}, {"note": "Its form leaves a lasting rearrangement of the film. Its form is of a sort that usually isn't the lowest at this charge.", "r²SCAN": 16.7, "LAK": 17.0, "HSE06": 17.0}, {"member": "cell 6, site 145, Ga 35 (4 O and 1 H)", "note": "Its form is of a sort that usually isn't the lowest at this charge.", "r²SCAN": 20.1, "LAK": 20.6, "HSE06": 20.7}, {"note": "Its form leaves a lasting rearrangement of the film. Its form is of a sort that usually isn't the lowest at this charge.", "r²SCAN": 12.4, "LAK": 12.5, "HSE06": 13.2}, {"member": "cell 7, site 89, Ga 30 (5 O and 1 H)", "note": "Its form leaves a lasting rearrangement of the film. Its form is of a sort that usually isn't the lowest at this charge.", "r²SCAN": 17.6, "LAK": 17.9, "HSE06": 18.0}, {"member": "cell 8, site 73, Ga 41 (3 O and 1 H)", "note": "Its form leaves a lasting rearrangement of the film. Its form is of a sort that usually isn't the lowest at this charge.", "r²SCAN": 31.1, "LAK": 31.3, "HSE06": 32.0}, {"member": "cell 8, site 82, Ga 40 (4 O and 1 H)", "note": "Its form is of a sort that usually isn't the lowest at this charge.", "r²SCAN": 21.9, "LAK": 22.1, "HSE06": 22.5}], "agreement": {"margin": 0.2, "all methods": {"on_each_member's_sign": {"agree": 21, "disagree": 0}, "on_each_pair's_order": {"agree": 201, "disagree": 0, "too_close_to_tell": 9}}, "LAK against r²SCAN": {"on_each_member's_sign": {"agree": 21, "disagree": 0}, "on_each_pair's_order": {"agree": 203, "disagree": 0, "too_close_to_tell": 7}, "mean_difference": 0.162, "mean_absolute_difference_as_percent_of_the_mean_size": 1.0, "mean_absolute_difference_in_changes_between_members_as_percent_of_their_mean_size": 2.6}, "HSE06 against r²SCAN": {"on_each_member's_sign": {"agree": 21, "disagree": 0}, "on_each_pair's_order": {"agree": 204, "disagree": 0, "too_close_to_tell": 6}, "mean_difference": 0.514, "mean_absolute_difference_as_percent_of_the_mean_size": 2.7, "mean_absolute_difference_in_changes_between_members_as_percent_of_their_mean_size": 3.4}}}, {"quantity": "the size of ⁷¹Ga's C_Q at a metal with a share of the trapped electrons at charge −1 (with two electrons trapped on metals), in MHz", "methods_and_checks": ["Plane-wave PAW DFT in VASP 6.6.1, with the potentials In_d, Ga_d_GW, Zn, O and H, at 450 eV, in a periodic amorphous cell of about 72 metal atoms, made self-consistent at the one k-point (¼, ¼, ¼). Each run begins with a rough one in PBEsol, which in a charged cell gives a BRMIX warning, as it starts from neutral atoms. Every run is a single point at a structure that r²SCAN relaxed in our DFT code, in a cell that a learned potential had quenched. A defect's structure is a minimum from a search about one site. It needn't be the lowest there, nor its charge the stable one. The cell has one defect for about 100 O, and a uniform background cancels any charge. Its O are matched to the perfect film's by the least movement, which also names any vacant site, and a distance from the defect is from the nearest of that site and its H. r²SCAN and LAK are meta-GGAs, and HSE06 is a screened hybrid. A quadrupole coupling, as NMR sees it, is C_Q = eQV_zz/h, where V_zz is the largest principal value in size of the electric field gradient at the nucleus, with the atoms at rest and no spin. η is that tensor's asymmetry, from 0 to 1, and near 1 the sign of C_Q means little. Q is 2.85783 for ²H, −25.58 for ¹⁷O, 772 for ¹¹⁵In, 107 for ⁷¹Ga and 122 for ⁶⁷Zn, in mb (Pyykkö, Mol. Phys. 116, 1328, 2018), the last good to 8%. The cores are frozen, so their polarisation is left out. The atoms described are any H, any hydroxyl's O, the nearest metal to any H on metal and, where electrons are trapped, the nearby metal or pair of metals whose spheres gain most s electrons in r²SCAN. Beside an H, those must also match the metals that hold the electrons in our DFT code. If that leaves no O or no metal, the most changed one is added, which is that within 4 Å whose 1s level the defect moves most, up or down. In, Ga and Zn count as bonded to O within 2.65, 2.35 and 2.5 Å, and to H within 2.45, 2.2 and 2.25, and H to O within 1.3. Against PySCF's r²SCAN with all electrons in 11 small molecules, the gradients at In, Ga and Zn were on average 10 to 12% too small with the usual potentials, and 2 to 4% with semicore ones, which free the next s and p shells. With either they were about 4% too small at O, and 3% too large at H. In four cells of amorphous InGaZnO₄, semicore potentials raised In's by 10%, Ga's by 9% and Zn's by 4%. No value here is corrected for that. In five defects' cells with the usual potentials, a cutoff of 600 eV or four k-points moved an element's in r²SCAN by under 1% on average. No larger cell was tried, and no second code has repeated a film. Against seven measured couplings of Zn, Ga and O in crystalline oxides and hydroxides, r²SCAN's median miss was 20%, which misses our bar of 15%, LAK's 20% and HSE06's 18%. r²SCAN's were 20 to 26% too small at three Ga, 43% at the one Zn, and up to 17% too large at three O. With semicore potentials, which we tried afterwards, its median miss was 18%. We found none at In or H, or in a film."], "members": [{"note": "Its form leaves a lasting rearrangement of the film. Its form is of a sort that in HSE06 is almost never as stable as charge +1, except in Ga-rich films with no In.", "r²SCAN": 20.5, "LAK": 21.0, "HSE06": 21.0}, {"note": "Its form leaves a lasting rearrangement of the film. Its form is of a sort that in HSE06 is almost never as stable as charge +1, except in Ga-rich films with no In.", "r²SCAN": 30.9, "LAK": 32.9, "HSE06": 32.0}, {"member": "cell 2, site 164, Ga 13 (3 O)", "note": "Its form is shallow in r²SCAN, and may ionise in a larger cell. Its form lies over another that a wider search found at its site. Its form is of a sort that in HSE06 is almost never as stable as charge +1, except in Ga-rich films with no In.", "r²SCAN": 28.6, "LAK": 29.9, "HSE06": 30.5}, {"member": "cell 3, site 107, Ga 45 (3 O)", "note": "Its form is of a sort that in HSE06 is almost never as stable as charge +1, except in Ga-rich films with no In.", "r²SCAN": 18.8, "LAK": 20.6, "HSE06": 19.5}, {"member": "cell 3, site 129, Ga 29 (3 O)", "note": "Its form leaves a lasting rearrangement of the film. Its form is of a sort that in HSE06 is almost never as stable as charge +1, except in Ga-rich films with no In.", "r²SCAN": 19.6, "LAK": 20.4, "HSE06": 20.2}, {"member": "cell 4, site 108, Ga 54 (3 O)", "note": "Its form leaves a lasting rearrangement of the film. Its form is of a sort that in HSE06 is almost never as stable as charge +1, except in Ga-rich films with no In.", "r²SCAN": 24.9, "LAK": 25.6, "HSE06": 26.0}, {"member": "cell 5, site 136, Ga 54 (3 O)", "note": "Its form leaves a lasting rearrangement of the film. Its form is of a sort that in HSE06 is almost never as stable as charge +1, except in Ga-rich films with no In.", "r²SCAN": 30.5, "LAK": 32.2, "HSE06": 31.5}, {"member": "cell 5, site 144, Ga 42 (3 O)", "note": "Its form leaves a lasting rearrangement of the film. Its form is of a sort that in HSE06 is almost never as stable as charge +1, except in Ga-rich films with no In.", "r²SCAN": 29.4, "LAK": 30.9, "HSE06": 30.7}, {"note": "Its form leaves a lasting rearrangement of the film. Its form lies over another that a wider search found at its site. Its form is of a sort that in HSE06 is almost never as stable as charge +1, except in Ga-rich films with no In.", "r²SCAN": 10.4, "LAK": 11.2}, {"member": "cell 6, site 145, Ga 35 (3 O)", "note": "Its form leaves a lasting rearrangement of the film. Its form lies over another that a wider search found at its site. Its form is of a sort that in HSE06 is almost never as stable as charge +1, except in Ga-rich films with no In.", "r²SCAN": 27.5, "LAK": 28.3, "HSE06": 28.4}, {"member": "cell 6, site 145, Ga 42 (3 O)", "note": "Its form leaves a lasting rearrangement of the film. Its form lies over another that a wider search found at its site. Its form is of a sort that in HSE06 is almost never as stable as charge +1, except in Ga-rich films with no In.", "r²SCAN": 34.3, "LAK": 34.8, "HSE06": 35.4}, {"member": "cell 6, site 145, from a search of the whole cell, Ga 32 (3 O)", "note": "Its form leaves a lasting rearrangement of the film. Its form is of a sort that in HSE06 is almost never as stable as charge +1, except in Ga-rich films with no In.", "r²SCAN": 15.0, "LAK": 15.7, "HSE06": 15.8}, {"note": "Its form leaves a lasting rearrangement of the film. Its form is of a sort that in HSE06 is almost never as stable as charge +1, except in Ga-rich films with no In.", "r²SCAN": 21.4, "LAK": 22.3, "HSE06": 22.3}, {"member": "cell 7, site 161, Ga 49 (3 O)", "note": "Its form is shallow in r²SCAN, and may ionise in a larger cell. Its form is of a sort that in HSE06 is almost never as stable as charge +1, except in Ga-rich films with no In.", "r²SCAN": 16.0, "LAK": 17.9, "HSE06": 17.5}, {"note": "Its form is of a sort that in HSE06 is almost never as stable as charge +1, except in Ga-rich films with no In.", "r²SCAN": 10.3, "LAK": 9.0, "HSE06": 10.2}, {"member": "cell 8, site 73, Ga 15 (3 O)", "note": "Its form is of a sort that in HSE06 is almost never as stable as charge +1, except in Ga-rich films with no In.", "r²SCAN": 23.7, "LAK": 25.1, "HSE06": 25.1}, {"member": "cell 8, site 91, Ga 14 (3 O)", "note": "Its form is of a sort that in HSE06 is almost never as stable as charge +1, except in Ga-rich films with no In.", "r²SCAN": 20.0, "LAK": 21.9, "HSE06": 21.1}]}, {"quantity": "the size of ¹¹⁵In's C_Q at the most changed metal within 4 Å at charge +1, in MHz", "methods_and_checks": ["Plane-wave PAW DFT in VASP 6.6.1, with the potentials In_d, Ga_d_GW, Zn, O and H, at 450 eV, in a periodic amorphous cell of about 72 metal atoms, made self-consistent at the one k-point (¼, ¼, ¼). Each run begins with a rough one in PBEsol, which in a charged cell gives a BRMIX warning, as it starts from neutral atoms. Every run is a single point at a structure that r²SCAN relaxed in our DFT code, in a cell that a learned potential had quenched. A defect's structure is a minimum from a search about one site. It needn't be the lowest there, nor its charge the stable one. The cell has one defect for about 100 O, and a uniform background cancels any charge. Its O are matched to the perfect film's by the least movement, which also names any vacant site, and a distance from the defect is from the nearest of that site and its H. r²SCAN and LAK are meta-GGAs, and HSE06 is a screened hybrid. A quadrupole coupling, as NMR sees it, is C_Q = eQV_zz/h, where V_zz is the largest principal value in size of the electric field gradient at the nucleus, with the atoms at rest and no spin. η is that tensor's asymmetry, from 0 to 1, and near 1 the sign of C_Q means little. Q is 2.85783 for ²H, −25.58 for ¹⁷O, 772 for ¹¹⁵In, 107 for ⁷¹Ga and 122 for ⁶⁷Zn, in mb (Pyykkö, Mol. Phys. 116, 1328, 2018), the last good to 8%. The cores are frozen, so their polarisation is left out. The atoms described are any H, any hydroxyl's O, the nearest metal to any H on metal and, where electrons are trapped, the nearby metal or pair of metals whose spheres gain most s electrons in r²SCAN. Beside an H, those must also match the metals that hold the electrons in our DFT code. If that leaves no O or no metal, the most changed one is added, which is that within 4 Å whose 1s level the defect moves most, up or down. In, Ga and Zn count as bonded to O within 2.65, 2.35 and 2.5 Å, and to H within 2.45, 2.2 and 2.25, and H to O within 1.3. Against PySCF's r²SCAN with all electrons in 11 small molecules, the gradients at In, Ga and Zn were on average 10 to 12% too small with the usual potentials, and 2 to 4% with semicore ones, which free the next s and p shells. With either they were about 4% too small at O, and 3% too large at H. In four cells of amorphous InGaZnO₄, semicore potentials raised In's by 10%, Ga's by 9% and Zn's by 4%. No value here is corrected for that. In five defects' cells with the usual potentials, a cutoff of 600 eV or four k-points moved an element's in r²SCAN by under 1% on average. No larger cell was tried, and no second code has repeated a film. Against seven measured couplings of Zn, Ga and O in crystalline oxides and hydroxides, r²SCAN's median miss was 20%, which misses our bar of 15%, LAK's 20% and HSE06's 18%. r²SCAN's were 20 to 26% too small at three Ga, 43% at the one Zn, and up to 17% too large at three O. With semicore potentials, which we tried afterwards, its median miss was 18%. We found none at In or H, or in a film."], "members": [{"LAK": 129.0, "HSE06": 135.0}, {"member": "cell 3, site 72, In 8 (5 O)", "r²SCAN": 200.0, "LAK": 199.0, "HSE06": 212.0}, {"member": "cell 6, site 126, In 9 (6 O)", "r²SCAN": 225.0, "LAK": 223.0}]}, {"quantity": "the size of ⁶⁷Zn's C_Q at a metal with a share of the trapped electrons at charge −1 (with two electrons trapped on metals), in MHz", "methods_and_checks": ["Plane-wave PAW DFT in VASP 6.6.1, with the potentials In_d, Ga_d_GW, Zn, O and H, at 450 eV, in a periodic amorphous cell of about 72 metal atoms, made self-consistent at the one k-point (¼, ¼, ¼). Each run begins with a rough one in PBEsol, which in a charged cell gives a BRMIX warning, as it starts from neutral atoms. Every run is a single point at a structure that r²SCAN relaxed in our DFT code, in a cell that a learned potential had quenched. A defect's structure is a minimum from a search about one site. It needn't be the lowest there, nor its charge the stable one. The cell has one defect for about 100 O, and a uniform background cancels any charge. Its O are matched to the perfect film's by the least movement, which also names any vacant site, and a distance from the defect is from the nearest of that site and its H. r²SCAN and LAK are meta-GGAs, and HSE06 is a screened hybrid. A quadrupole coupling, as NMR sees it, is C_Q = eQV_zz/h, where V_zz is the largest principal value in size of the electric field gradient at the nucleus, with the atoms at rest and no spin. η is that tensor's asymmetry, from 0 to 1, and near 1 the sign of C_Q means little. Q is 2.85783 for ²H, −25.58 for ¹⁷O, 772 for ¹¹⁵In, 107 for ⁷¹Ga and 122 for ⁶⁷Zn, in mb (Pyykkö, Mol. Phys. 116, 1328, 2018), the last good to 8%. The cores are frozen, so their polarisation is left out. The atoms described are any H, any hydroxyl's O, the nearest metal to any H on metal and, where electrons are trapped, the nearby metal or pair of metals whose spheres gain most s electrons in r²SCAN. Beside an H, those must also match the metals that hold the electrons in our DFT code. If that leaves no O or no metal, the most changed one is added, which is that within 4 Å whose 1s level the defect moves most, up or down. In, Ga and Zn count as bonded to O within 2.65, 2.35 and 2.5 Å, and to H within 2.45, 2.2 and 2.25, and H to O within 1.3. Against PySCF's r²SCAN with all electrons in 11 small molecules, the gradients at In, Ga and Zn were on average 10 to 12% too small with the usual potentials, and 2 to 4% with semicore ones, which free the next s and p shells. With either they were about 4% too small at O, and 3% too large at H. In four cells of amorphous InGaZnO₄, semicore potentials raised In's by 10%, Ga's by 9% and Zn's by 4%. No value here is corrected for that. In five defects' cells with the usual potentials, a cutoff of 600 eV or four k-points moved an element's in r²SCAN by under 1% on average. No larger cell was tried, and no second code has repeated a film. Against seven measured couplings of Zn, Ga and O in crystalline oxides and hydroxides, r²SCAN's median miss was 20%, which misses our bar of 15%, LAK's 20% and HSE06's 18%. r²SCAN's were 20 to 26% too small at three Ga, 43% at the one Zn, and up to 17% too large at three O. With semicore potentials, which we tried afterwards, its median miss was 18%. We found none at In or H, or in a film."], "members": [{"member": "cell 2, site 164, Zn 71 (3 O)", "note": "Its form is shallow in r²SCAN, and may ionise in a larger cell. Its form lies over another that a wider search found at its site. Its form is of a sort that in HSE06 is almost never as stable as charge +1, except in Ga-rich films with no In.", "r²SCAN": 20.1, "LAK": 20.7, "HSE06": 21.3}, {"member": "cell 5, site 144, Zn 69 (4 O)", "note": "Its form leaves a lasting rearrangement of the film. Its form is of a sort that in HSE06 is almost never as stable as charge +1, except in Ga-rich films with no In.", "r²SCAN": 20.1, "LAK": 21.0, "HSE06": 21.2}, {"member": "cell 7, site 161, Zn 68 (5 O)", "note": "Its form is shallow in r²SCAN, and may ionise in a larger cell. Its form is of a sort that in HSE06 is almost never as stable as charge +1, except in Ga-rich films with no In.", "r²SCAN": 7.8, "LAK": 9.0, "HSE06": 9.3}, {"note": "Its form is of a sort that in HSE06 is almost never as stable as charge +1, except in Ga-rich films with no In.", "r²SCAN": 10.1, "HSE06": 11.3}, {"member": "cell 7, site 89, Zn 66 (3 O)", "note": "Its form leaves a lasting rearrangement of the film. Its form lies over another that a wider search found at its site. Its form is of a sort that in HSE06 is almost never as stable as charge +1, except in Ga-rich films with no In.", "r²SCAN": 25.3, "LAK": 26.0, "HSE06": 26.3}, {"member": "cell 7, site 89, from a search of the whole cell, Zn 66 (3 O)", "note": "Its form leaves a lasting rearrangement of the film. Its form is of a sort that in HSE06 is almost never as stable as charge +1, except in Ga-rich films with no In.", "r²SCAN": 23.7, "LAK": 24.4, "HSE06": 24.8}]}, {"quantity": "the size of ¹¹⁵In's C_Q at the nearest metal to an H on metal at charge −1, in MHz", "methods_and_checks": ["Plane-wave PAW DFT in VASP 6.6.1, with the potentials In_d, Ga_d_GW, Zn, O and H, at 450 eV, in a periodic amorphous cell of about 72 metal atoms, made self-consistent at the one k-point (¼, ¼, ¼). Each run begins with a rough one in PBEsol, which in a charged cell gives a BRMIX warning, as it starts from neutral atoms. Every run is a single point at a structure that r²SCAN relaxed in our DFT code, in a cell that a learned potential had quenched. A defect's structure is a minimum from a search about one site. It needn't be the lowest there, nor its charge the stable one. The cell has one defect for about 100 O, and a uniform background cancels any charge. Its O are matched to the perfect film's by the least movement, which also names any vacant site, and a distance from the defect is from the nearest of that site and its H. r²SCAN and LAK are meta-GGAs, and HSE06 is a screened hybrid. A quadrupole coupling, as NMR sees it, is C_Q = eQV_zz/h, where V_zz is the largest principal value in size of the electric field gradient at the nucleus, with the atoms at rest and no spin. η is that tensor's asymmetry, from 0 to 1, and near 1 the sign of C_Q means little. Q is 2.85783 for ²H, −25.58 for ¹⁷O, 772 for ¹¹⁵In, 107 for ⁷¹Ga and 122 for ⁶⁷Zn, in mb (Pyykkö, Mol. Phys. 116, 1328, 2018), the last good to 8%. The cores are frozen, so their polarisation is left out. The atoms described are any H, any hydroxyl's O, the nearest metal to any H on metal and, where electrons are trapped, the nearby metal or pair of metals whose spheres gain most s electrons in r²SCAN. Beside an H, those must also match the metals that hold the electrons in our DFT code. If that leaves no O or no metal, the most changed one is added, which is that within 4 Å whose 1s level the defect moves most, up or down. In, Ga and Zn count as bonded to O within 2.65, 2.35 and 2.5 Å, and to H within 2.45, 2.2 and 2.25, and H to O within 1.3. Against PySCF's r²SCAN with all electrons in 11 small molecules, the gradients at In, Ga and Zn were on average 10 to 12% too small with the usual potentials, and 2 to 4% with semicore ones, which free the next s and p shells. With either they were about 4% too small at O, and 3% too large at H. In four cells of amorphous InGaZnO₄, semicore potentials raised In's by 10%, Ga's by 9% and Zn's by 4%. No value here is corrected for that. In five defects' cells with the usual potentials, a cutoff of 600 eV or four k-points moved an element's in r²SCAN by under 1% on average. No larger cell was tried, and no second code has repeated a film. Against seven measured couplings of Zn, Ga and O in crystalline oxides and hydroxides, r²SCAN's median miss was 20%, which misses our bar of 15%, LAK's 20% and HSE06's 18%. r²SCAN's were 20 to 26% too small at three Ga, 43% at the one Zn, and up to 17% too large at three O. With semicore potentials, which we tried afterwards, its median miss was 18%. We found none at In or H, or in a film."], "members": [{"member": "cell 2, site 75, In 6 (5 O and 1 H)", "note": "Its form is of a sort that usually isn't the lowest at this charge.", "r²SCAN": 206.0, "LAK": 207.0, "HSE06": 212.0}, {"member": "cell 4, site 159, In 1 (5 O and 1 H)", "note": "Its form is of a sort that usually isn't the lowest at this charge.", "r²SCAN": 281.0, "LAK": 280.0, "HSE06": 295.0}, {"member": "cell 6, site 126, In 0 (4 O and 1 H)", "note": "Its form leaves a lasting rearrangement of the film. Its form is of a sort that usually isn't the lowest at this charge.", "r²SCAN": 141.0, "LAK": 141.0, "HSE06": 147.0}, {"member": "cell 7, site 161, In 3 (5 O and 1 H)", "note": "Its form leaves a lasting rearrangement of the film. Its form is of a sort that usually isn't the lowest at this charge.", "r²SCAN": 147.0, "LAK": 146.0, "HSE06": 156.0}, {"note": "Its form leaves a lasting rearrangement of the film. Its form lies over another that a wider search found at its site. Its form is of a sort that usually isn't the lowest at this charge."}, {"member": "cell 8, site 91, In 6 (4 O and 1 H)", "note": "Its form is of a sort that usually isn't the lowest at this charge.", "r²SCAN": 220.0, "LAK": 217.0, "HSE06": 230.0}]}, {"quantity": "the size of ⁶⁷Zn's C_Q at the most changed metal within 4 Å at charge +1, in MHz", "methods_and_checks": ["Plane-wave PAW DFT in VASP 6.6.1, with the potentials In_d, Ga_d_GW, Zn, O and H, at 450 eV, in a periodic amorphous cell of about 72 metal atoms, made self-consistent at the one k-point (¼, ¼, ¼). Each run begins with a rough one in PBEsol, which in a charged cell gives a BRMIX warning, as it starts from neutral atoms. Every run is a single point at a structure that r²SCAN relaxed in our DFT code, in a cell that a learned potential had quenched. A defect's structure is a minimum from a search about one site. It needn't be the lowest there, nor its charge the stable one. The cell has one defect for about 100 O, and a uniform background cancels any charge. Its O are matched to the perfect film's by the least movement, which also names any vacant site, and a distance from the defect is from the nearest of that site and its H. r²SCAN and LAK are meta-GGAs, and HSE06 is a screened hybrid. A quadrupole coupling, as NMR sees it, is C_Q = eQV_zz/h, where V_zz is the largest principal value in size of the electric field gradient at the nucleus, with the atoms at rest and no spin. η is that tensor's asymmetry, from 0 to 1, and near 1 the sign of C_Q means little. Q is 2.85783 for ²H, −25.58 for ¹⁷O, 772 for ¹¹⁵In, 107 for ⁷¹Ga and 122 for ⁶⁷Zn, in mb (Pyykkö, Mol. Phys. 116, 1328, 2018), the last good to 8%. The cores are frozen, so their polarisation is left out. The atoms described are any H, any hydroxyl's O, the nearest metal to any H on metal and, where electrons are trapped, the nearby metal or pair of metals whose spheres gain most s electrons in r²SCAN. Beside an H, those must also match the metals that hold the electrons in our DFT code. If that leaves no O or no metal, the most changed one is added, which is that within 4 Å whose 1s level the defect moves most, up or down. In, Ga and Zn count as bonded to O within 2.65, 2.35 and 2.5 Å, and to H within 2.45, 2.2 and 2.25, and H to O within 1.3. Against PySCF's r²SCAN with all electrons in 11 small molecules, the gradients at In, Ga and Zn were on average 10 to 12% too small with the usual potentials, and 2 to 4% with semicore ones, which free the next s and p shells. With either they were about 4% too small at O, and 3% too large at H. In four cells of amorphous InGaZnO₄, semicore potentials raised In's by 10%, Ga's by 9% and Zn's by 4%. No value here is corrected for that. In five defects' cells with the usual potentials, a cutoff of 600 eV or four k-points moved an element's in r²SCAN by under 1% on average. No larger cell was tried, and no second code has repeated a film. Against seven measured couplings of Zn, Ga and O in crystalline oxides and hydroxides, r²SCAN's median miss was 20%, which misses our bar of 15%, LAK's 20% and HSE06's 18%. r²SCAN's were 20 to 26% too small at three Ga, 43% at the one Zn, and up to 17% too large at three O. With semicore potentials, which we tried afterwards, its median miss was 18%. We found none at In or H, or in a film."], "members": [{"member": "cell 5, site 136, Zn 66 (4 O)", "r²SCAN": 9.9, "LAK": 10.3, "HSE06": 10.2}, {"r²SCAN": 43.9, "LAK": 44.4, "HSE06": 44.6}, {"note": "Its form leaves a lasting rearrangement of the film.", "r²SCAN": 12.3, "LAK": 12.4, "HSE06": 13.0}, {"member": "cell 7, site 89, Zn 61 (4 O)", "note": "Its form leaves a lasting rearrangement of the film.", "r²SCAN": 24.1, "LAK": 24.4, "HSE06": 25.0}]}]}